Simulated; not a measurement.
{"material": "Zr in Ni at 900 K", "family": "solutes at the grain boundaries of a chip's metals", "design": {"metal": "Ni", "solute": "Zr", "kelvin": 900}, "subject": "A solute's segregation to high-angle grain boundaries of a metal", "method": "The DFT code: r²SCAN with PAW at 420 eV and Gaussian smearing of 0.2 eV, extrapolated to none, with spin where the host is Ni, and a starting spin on solutes that may keep one. One solute lies in a cube of 108 atoms, or at one of three high-angle boundaries in a periodic bicrystal of 88 to 100. The learned potential PET-OMat (or PET-MAD, for O and F in Ni) picks up to four sites at each, and DFT relaxes them. The boundaries' widths, the harmonic vibrations and the thermal expansion come from such a potential. White and Coghlan's isotherm combines the sites. Each energy is corrected, from DFT's stress, for the strain that the cell would release if the grain could swell or the boundary widen. The boundary's stiffness is the potential's.", "check_against_measurements": {"summary": "Fourteen pairs, eleven in Cu or Ni and one each in Al, Pt and Nb, were compared with tracer diffusion, Auger spectra, microanalysis and boundary energies (among them Divinski and co-workers' on Ag, Bi, Ge and Ni in Cu), whose methods can differ by 0.3 eV, and by 0.9 for Fe in Cu. The change between two solutes, which was tested only in Cu and Ni, was 0.28 eV off, against 0.46 for predicting no change (in Cu alone, 0.27 against 0.34), with 17 of 18 large changes in the right direction, and our values were on average 0.2 eV too strong, and up to 0.5, or 0.7 for Co in Nb, a metal that isn't offered because one of our boundaries in it is unsound. The measured values were about 0.6 of ours, so the error grows with the strength, and none stronger than −1.1 eV was checked outside Fe. In Fe, which isn't offered, ten pairs did worse than predicting no change (0.55 against 0.35). Six more pairs, whose measurements are probably only bounds, came out 0.2 to 0.7 eV stronger than those, and nothing checks a solute in Ag, the deepest site or the added volume. The clean boundaries' energies, which the reports print, failed a check against hot metals (0.92 J/m² in Cu, against 0.63).", "properties": {"free energy of segregation to the boundaries": {"bar": "missed, with an error in a change of 0.28 eV on the fourteen pairs that we picked after seeing the measurements and before calculating, which is just at the bar and beats the 0.46 of predicting no change, and of 0.47 eV, with 12 of 18 large changes in the right direction, under the rules as first written, where predicting no change gives 0.39", "least_change_taken_as_resolved": "0.55 eV"}}, "failed": {"a clean boundary's energy": "an error in a change of 0.60 in the logarithm, against a bar of 0.30 and 0.50 for predicting no change"}}, "limits": "Three ordered boundaries stand for a polycrystal's. The sites fill independently, so solutes neither attract nor repel one another, beyond their own images 7 to 10 Å away. Whether the solute would dissolve or precipitate isn't tested. A site is set aside if the boundary rebuilds around it and stays so without the solute. In the small cell one grain can slide about 1 Å towards a solute. Such sites are kept, and their number is rough. A solute with no preference comes out near −0.05 eV, since the sites that are counted can make several monolayers. A solute with spin starts from one state in each cell, and no lower one is sought. In test cells of non-magnetic metals, of which only Cu's had a grain boundary, other starts lowered none by more than 0.13 eV, except Co in Au (0.7 eV).", "values": [{"property": "volume that one dissolved atom adds", "value": 9.911, "unit": "Å³"}, {"property": "free energy of segregation to the boundaries", "value": -1.076, "unit": "eV"}, {"property": "segregation energy at the deepest site that was calculated", "value": -1.243, "unit": "eV"}], "free_energy_of_segregation_eV_by_kelvin": {"400": -1.128, "500": -1.113, "600": -1.1, "700": -1.09, "800": -1.082, "900": -1.076}, "report": "Ni is fcc here, with a = 3.478 Å and a bulk modulus of 220 GPa, and is ferromagnetic, with 0.80 µB an atom.\nIn the grain, Zr (in place of one Ni, 12 neighbours at 2.55 Å and the next at 3.47, -0.2 µB) changes the volume by +9.91 Å³, or +94% of one Ni atom's. The learned potential PET-OMat relaxed that cell, and r²SCAN relaxed it further.\nThe energy to move one Zr from the grain to each site, without vibrations, so that a negative one attracts it. The learned potential PET-OMat picked and first relaxed these sites, and r²SCAN in the DFT code relaxed them further wherever its forces asked for that. A site's number names a place in that clean boundary, and is the same for every solute in this metal. Its count can take in other sites that are nearly alike.\n  Σ5(210) tilt, clean 1.42 J/m² at 0 K:\n    -1.24 eV, counted as 7.4 sites/nm² (in place of one Ni, 0.5 Å from site 2, 15 neighbours at 2.50–3.04 Å and the next at 3.49)\n    -1.23 eV, counted as 7.4 sites/nm² (in place of one Ni, 0.0 Å from site 3, 12 neighbours at 2.63–2.70 Å and the next at 3.38, -0.2 µB)\n    -1.21 eV, counted as 7.4 sites/nm² (in place of one Ni, 0.5 Å from site 2, 15 neighbours at 2.50–3.09 Å and the next at 3.46)\n  Σ9(221) tilt, clean 1.30 J/m² at 0 K:\n    -1.15 eV, counted as 11.0 sites/nm² (in place of one Ni, 0.5 Å from site 2, with like sites only 2.46 Å apart, 15 neighbours at 2.36–3.22 Å and the next at 3.49)\n    -0.64 eV, counted as 11.0 sites/nm² (in place of one Ni, 0.3 Å from site 3, with like sites only 2.46 Å apart, 13 neighbours at 2.48–3.02 Å and the next at 3.60)\n    -0.56 eV, counted as 11.0 sites/nm² (in place of one Ni, 0.3 Å from site 4, with like sites only 2.46 Å apart, 11 neighbours at 2.47–2.81 Å and the next at 3.09)\n    Sites set aside, since the metal stayed rebuilt in the potential once the solute was gone: 1.\n  Σ5(100) twist, clean 1.24 J/m² at 0 K:\n    -1.07 eV, counted as 6.6 sites/nm² (in place of one Ni, 0.0 Å from site 2, 12 neighbours at 2.60–2.65 Å and the next at 3.36, -0.2 µB)\n    -0.95 eV, counted as 26.4 sites/nm² (in place of one Ni, 0.3 Å from site 1, with like sites only 2.27 Å apart, 11 neighbours at 2.37–2.78 Å and the next at 3.04)\n    Sites set aside, since the metal stayed rebuilt in the potential once the solute was gone: 1.\nTo the three boundaries together, at 900 K and a quarter of a monolayer, the free energy of segregation is -1.08 eV. It would be -1.15 without the vibrations and thermal expansion, which are the learned potential's, on the structures that it relaxed.", "cells": [{"cell": "clean grain", "dft_version": "0.2.0", "k_mesh": [6, 6, 6], "energy_eV": -631290.782181443, "stress_GPa": [[-0.0694, 0.0, 0.0], [0.0, -0.0694, -0.0], [0.0, -0.0, -0.0694]], "total_site_moment_bohr_magnetons": 86.29, "start_made_by": "the ideal lattice", "start_angstrom": {"symbols": ["Ni", "Ni", "Ni", "Ni", "Ni", "Ni", "Ni", "Ni", "Ni", "Ni", "Ni", "Ni", "Ni", "Ni", "Ni", "Ni", "Ni", "Ni", "Ni", "Ni", "Ni", "Ni", "Ni", "Ni", "Ni", "Ni", "Ni", "Ni", "Ni", "Ni", "Ni", "Ni", "Ni", "Ni", "Ni", "Ni", "Ni", "Ni", "Ni", "Ni", "Ni", "Ni", "Ni", "Ni", "Ni", "Ni", "Ni", "Ni", "Ni", "Ni", "Ni", "Ni", "Ni", "Ni", "Ni", "Ni", "Ni", "Ni", "Ni", "Ni", "Ni", "Ni", "Ni", "Ni", "Ni", "Ni", "Ni", "Ni", "Ni", "Ni", "Ni", "Ni", "Ni", "Ni", "Ni", "Ni", "Ni", "Ni", "Ni", "Ni", "Ni", "Ni", "Ni", "Ni", "Ni", "Ni", "Ni", "Ni", "Ni", "Ni", "Ni", "Ni", "Ni", "Ni", "Ni", "Ni", "Ni", "Ni", "Ni", "Ni", "Ni", "Ni", "Ni", "Ni", "Ni", "Ni", "Ni", "Ni"], "cell": [[10.4352, 0.0, 0.0], [0.0, 10.4352, 0.0], [0.0, 0.0, 10.4352]], "positions": [[0.0, 0.0, 0.0], [0.0, 1.7392, 1.7392], [1.7392, 0.0, 1.7392], [1.7392, 1.7392, 0.0], [0.0, 0.0, 3.4784], [0.0, 1.7392, 5.2176], [1.7392, 0.0, 5.2176], [1.7392, 1.7392, 3.4784], [0.0, 0.0, 6.9568], [0.0, 1.7392, 8.696], [1.7392, 0.0, 8.696], [1.7392, 1.7392, 6.9568], [0.0, 3.4784, 0.0], [0.0, 5.2176, 1.7392], [1.7392, 3.4784, 1.7392], [1.7392, 5.2176, 0.0], [0.0, 3.4784, 3.4784], [0.0, 5.2176, 5.2176], [1.7392, 3.4784, 5.2176], [1.7392, 5.2176, 3.4784], [0.0, 3.4784, 6.9568], [0.0, 5.2176, 8.696], [1.7392, 3.4784, 8.696], [1.7392, 5.2176, 6.9568], [0.0, 6.9568, 0.0], [0.0, 8.696, 1.7392], [1.7392, 6.9568, 1.7392], [1.7392, 8.696, 0.0], [0.0, 6.9568, 3.4784], [0.0, 8.696, 5.2176], [1.7392, 6.9568, 5.2176], [1.7392, 8.696, 3.4784], [0.0, 6.9568, 6.9568], [0.0, 8.696, 8.696], [1.7392, 6.9568, 8.696], [1.7392, 8.696, 6.9568], [3.4784, 0.0, 0.0], [3.4784, 1.7392, 1.7392], [5.2176, 0.0, 1.7392], [5.2176, 1.7392, 0.0], [3.4784, 0.0, 3.4784], [3.4784, 1.7392, 5.2176], [5.2176, 0.0, 5.2176], [5.2176, 1.7392, 3.4784], [3.4784, 0.0, 6.9568], [3.4784, 1.7392, 8.696], [5.2176, 0.0, 8.696], [5.2176, 1.7392, 6.9568], [3.4784, 3.4784, 0.0], [3.4784, 5.2176, 1.7392], [5.2176, 3.4784, 1.7392], [5.2176, 5.2176, 0.0], [3.4784, 3.4784, 3.4784], [3.4784, 5.2176, 5.2176], [5.2176, 3.4784, 5.2176], [5.2176, 5.2176, 3.4784], [3.4784, 3.4784, 6.9568], [3.4784, 5.2176, 8.696], [5.2176, 3.4784, 8.696], [5.2176, 5.2176, 6.9568], [3.4784, 6.9568, 0.0], [3.4784, 8.696, 1.7392], [5.2176, 6.9568, 1.7392], [5.2176, 8.696, 0.0], [3.4784, 6.9568, 3.4784], [3.4784, 8.696, 5.2176], [5.2176, 6.9568, 5.2176], [5.2176, 8.696, 3.4784], [3.4784, 6.9568, 6.9568], [3.4784, 8.696, 8.696], [5.2176, 6.9568, 8.696], [5.2176, 8.696, 6.9568], [6.9568, 0.0, 0.0], [6.9568, 1.7392, 1.7392], [8.696, 0.0, 1.7392], [8.696, 1.7392, 0.0], [6.9568, 0.0, 3.4784], [6.9568, 1.7392, 5.2176], [8.696, 0.0, 5.2176], [8.696, 1.7392, 3.4784], [6.9568, 0.0, 6.9568], [6.9568, 1.7392, 8.696], [8.696, 0.0, 8.696], [8.696, 1.7392, 6.9568], [6.9568, 3.4784, 0.0], [6.9568, 5.2176, 1.7392], [8.696, 3.4784, 1.7392], [8.696, 5.2176, 0.0], [6.9568, 3.4784, 3.4784], [6.9568, 5.2176, 5.2176], [8.696, 3.4784, 5.2176], [8.696, 5.2176, 3.4784], [6.9568, 3.4784, 6.9568], [6.9568, 5.2176, 8.696], [8.696, 3.4784, 8.696], [8.696, 5.2176, 6.9568], [6.9568, 6.9568, 0.0], [6.9568, 8.696, 1.7392], [8.696, 6.9568, 1.7392], [8.696, 8.696, 0.0], [6.9568, 6.9568, 3.4784], [6.9568, 8.696, 5.2176], [8.696, 6.9568, 5.2176], [8.696, 8.696, 3.4784], [6.9568, 6.9568, 6.9568], [6.9568, 8.696, 8.696], [8.696, 6.9568, 8.696], [8.696, 8.696, 6.9568]]}, "relaxed_by_dft_angstrom": {"symbols": ["Ni", "Ni", "Ni", "Ni", "Ni", "Ni", "Ni", "Ni", "Ni", "Ni", "Ni", "Ni", "Ni", "Ni", "Ni", "Ni", "Ni", "Ni", "Ni", "Ni", "Ni", "Ni", "Ni", "Ni", "Ni", "Ni", "Ni", "Ni", "Ni", "Ni", "Ni", "Ni", "Ni", "Ni", "Ni", "Ni", "Ni", "Ni", "Ni", "Ni", "Ni", "Ni", "Ni", "Ni", "Ni", "Ni", "Ni", "Ni", "Ni", "Ni", "Ni", "Ni", "Ni", "Ni", "Ni", "Ni", "Ni", "Ni", "Ni", "Ni", "Ni", "Ni", "Ni", "Ni", "Ni", "Ni", "Ni", "Ni", "Ni", "Ni", "Ni", "Ni", "Ni", "Ni", "Ni", "Ni", "Ni", "Ni", "Ni", "Ni", "Ni", "Ni", "Ni", "Ni", "Ni", "Ni", "Ni", "Ni", "Ni", "Ni", "Ni", "Ni", "Ni", "Ni", "Ni", "Ni", "Ni", "Ni", "Ni", "Ni", "Ni", "Ni", "Ni", "Ni", "Ni", "Ni", "Ni", "Ni"], "cell": [[10.4352, 0.0, 0.0], [0.0, 10.4352, 0.0], [0.0, 0.0, 10.4352]], "positions": [[-0.0, -0.0, -0.0], [-0.0, 1.7392, 1.7392], [1.7392, -0.0, 1.7392], [1.7392, 1.7392, -0.0], [-0.0, -0.0, 3.4784], [-0.0, 1.7392, 5.2176], [1.7392, -0.0, 5.2176], [1.7392, 1.7392, 3.4784], [-0.0, -0.0, 6.9568], [-0.0, 1.7392, 8.696], [1.7392, -0.0, 8.696], [1.7392, 1.7392, 6.9568], [-0.0, 3.4784, -0.0], [-0.0, 5.2176, 1.7392], [1.7392, 3.4784, 1.7392], [1.7392, 5.2176, -0.0], [-0.0, 3.4784, 3.4784], [-0.0, 5.2176, 5.2176], [1.7392, 3.4784, 5.2176], [1.7392, 5.2176, 3.4784], [-0.0, 3.4784, 6.9568], [-0.0, 5.2176, 8.696], [1.7392, 3.4784, 8.696], [1.7392, 5.2176, 6.9568], [-0.0, 6.9568, -0.0], [-0.0, 8.696, 1.7392], [1.7392, 6.9568, 1.7392], [1.7392, 8.696, -0.0], [-0.0, 6.9568, 3.4784], [-0.0, 8.696, 5.2176], [1.7392, 6.9568, 5.2176], [1.7392, 8.696, 3.4784], [-0.0, 6.9568, 6.9568], [-0.0, 8.696, 8.696], [1.7392, 6.9568, 8.696], [1.7392, 8.696, 6.9568], [3.4784, -0.0, -0.0], [3.4784, 1.7392, 1.7392], [5.2176, -0.0, 1.7392], [5.2176, 1.7392, -0.0], [3.4784, -0.0, 3.4784], [3.4784, 1.7392, 5.2176], [5.2176, -0.0, 5.2176], [5.2176, 1.7392, 3.4784], [3.4784, -0.0, 6.9568], [3.4784, 1.7392, 8.696], [5.2176, -0.0, 8.696], [5.2176, 1.7392, 6.9568], [3.4784, 3.4784, -0.0], [3.4784, 5.2176, 1.7392], [5.2176, 3.4784, 1.7392], [5.2176, 5.2176, -0.0], [3.4784, 3.4784, 3.4784], [3.4784, 5.2176, 5.2176], [5.2176, 3.4784, 5.2176], [5.2176, 5.2176, 3.4784], [3.4784, 3.4784, 6.9568], [3.4784, 5.2176, 8.696], [5.2176, 3.4784, 8.696], [5.2176, 5.2176, 6.9568], [3.4784, 6.9568, -0.0], [3.4784, 8.696, 1.7392], [5.2176, 6.9568, 1.7392], [5.2176, 8.696, -0.0], [3.4784, 6.9568, 3.4784], [3.4784, 8.696, 5.2176], [5.2176, 6.9568, 5.2176], [5.2176, 8.696, 3.4784], [3.4784, 6.9568, 6.9568], [3.4784, 8.696, 8.696], [5.2176, 6.9568, 8.696], [5.2176, 8.696, 6.9568], [6.9568, -0.0, -0.0], [6.9568, 1.7392, 1.7392], [8.696, -0.0, 1.7392], [8.696, 1.7392, -0.0], [6.9568, -0.0, 3.4784], [6.9568, 1.7392, 5.2176], [8.696, -0.0, 5.2176], [8.696, 1.7392, 3.4784], [6.9568, -0.0, 6.9568], [6.9568, 1.7392, 8.696], [8.696, -0.0, 8.696], [8.696, 1.7392, 6.9568], [6.9568, 3.4784, -0.0], [6.9568, 5.2176, 1.7392], [8.696, 3.4784, 1.7392], [8.696, 5.2176, -0.0], [6.9568, 3.4784, 3.4784], [6.9568, 5.2176, 5.2176], [8.696, 3.4784, 5.2176], [8.696, 5.2176, 3.4784], [6.9568, 3.4784, 6.9568], [6.9568, 5.2176, 8.696], [8.696, 3.4784, 8.696], [8.696, 5.2176, 6.9568], [6.9568, 6.9568, -0.0], [6.9568, 8.696, 1.7392], [8.696, 6.9568, 1.7392], [8.696, 8.696, -0.0], [6.9568, 6.9568, 3.4784], [6.9568, 8.696, 5.2176], [8.696, 6.9568, 5.2176], [8.696, 8.696, 3.4784], [6.9568, 6.9568, 6.9568], [6.9568, 8.696, 8.696], [8.696, 6.9568, 8.696], [8.696, 8.696, 6.9568]]}}, {"cell": "grain with one Zr", "site": "in place of one Ni, 12 neighbours at 2.55 Å and the next at 3.47, -0.2 µB", "energy_from_the_grain_eV": 0.0, "dft_version": "0.2.0", "k_mesh": [6, 6, 6], "energy_eV": -629640.8808138754, "stress_GPa": [[-1.9899, -0.0, -0.0], [-0.0, -1.9899, -0.0], [-0.0, -0.0, -1.9899]], "total_site_moment_bohr_magnetons": 82.84, "start_made_by": "relaxation in the learned potential PET-OMat", "start_angstrom": {"symbols": ["Zr", "Ni", "Ni", "Ni", "Ni", "Ni", "Ni", "Ni", "Ni", "Ni", "Ni", "Ni", "Ni", "Ni", "Ni", "Ni", "Ni", "Ni", "Ni", "Ni", "Ni", "Ni", "Ni", "Ni", "Ni", "Ni", "Ni", "Ni", "Ni", "Ni", "Ni", "Ni", "Ni", "Ni", "Ni", "Ni", "Ni", "Ni", "Ni", "Ni", "Ni", "Ni", "Ni", "Ni", "Ni", "Ni", "Ni", "Ni", "Ni", "Ni", "Ni", "Ni", "Ni", "Ni", "Ni", "Ni", "Ni", "Ni", "Ni", "Ni", "Ni", "Ni", "Ni", "Ni", "Ni", "Ni", "Ni", "Ni", "Ni", "Ni", "Ni", "Ni", "Ni", "Ni", "Ni", "Ni", "Ni", "Ni", "Ni", "Ni", "Ni", "Ni", "Ni", "Ni", "Ni", "Ni", "Ni", "Ni", "Ni", "Ni", "Ni", "Ni", "Ni", "Ni", "Ni", "Ni", "Ni", "Ni", "Ni", "Ni", "Ni", "Ni", "Ni", "Ni", "Ni", "Ni", "Ni", "Ni"], "cell": [[10.4352, 0.0, 0.0], [0.0, 10.4352, 0.0], [0.0, 0.0, 10.4352]], "positions": [[0.001142, 0.002503, 0.005775], [0.001142, 1.800108, 1.80338], [1.798746, 0.002503, 1.80338], [1.798746, 1.800108, 0.005775], [0.001142, 0.002503, 3.475003], [0.001142, 1.742505, 5.223375], [1.741144, 0.002503, 5.223375], [1.749687, 1.751049, 3.498026], [0.001142, 0.002503, 6.971747], [0.001142, 1.800108, 8.643371], [1.798746, 0.002503, 8.643371], [1.749687, 1.751049, 6.948724], [0.001142, 3.471731, 0.005775], [0.001142, 5.220103, 1.745777], [1.749687, 3.494754, 1.75432], [1.741144, 5.220103, 0.005775], [0.001142, 3.511355, 3.514626], [0.001142, 5.220103, 5.223375], [1.748915, 3.484842, 5.223375], [1.748915, 5.220103, 3.488114], [0.001142, 3.511355, 6.932124], [0.001142, 5.220103, 8.700973], [1.749687, 3.494754, 8.69243], [1.748915, 5.220103, 6.958636], [0.001142, 6.968475, 0.005775], [0.001142, 8.640099, 1.80338], [1.749687, 6.945452, 1.75432], [1.798746, 8.640099, 0.005775], [0.001142, 6.928852, 3.514626], [0.001142, 8.697701, 5.223375], [1.748915, 6.955364, 5.223375], [1.749687, 8.689158, 3.498026], [0.001142, 6.928852, 6.932124], [0.001142, 8.640099, 8.643371], [1.749687, 6.945452, 8.69243], [1.749687, 8.689158, 6.948724], [3.47037, 0.002503, 0.005775], [3.493393, 1.751049, 1.75432], [5.218742, 0.002503, 1.745777], [5.218742, 1.742505, 0.005775], [3.509993, 0.002503, 3.514626], [3.483481, 1.750277, 5.223375], [5.218742, 0.002503, 5.223375], [5.218742, 1.750277, 3.488114], [3.509993, 0.002503, 6.932124], [3.493393, 1.751049, 8.69243], [5.218742, 0.002503, 8.700973], [5.218742, 1.750277, 6.958636], [3.509993, 3.511355, 0.005775], [3.483481, 5.220103, 1.753549], [5.218742, 3.484842, 1.753549], [5.218742, 5.220103, 0.005775], [3.483186, 3.484548, 3.48782], [3.483836, 5.220103, 5.223375], [5.218742, 3.485197, 5.223375], [5.218742, 5.220103, 3.488469], [3.483186, 3.484548, 6.958931], [3.483481, 5.220103, 8.693202], [5.218742, 3.484842, 8.693202], [5.218742, 5.220103, 6.958281], [3.509993, 6.928852, 0.005775], [3.493393, 8.689158, 1.75432], [5.218742, 6.955364, 1.753549], [5.218742, 8.697701, 0.005775], [3.483186, 6.955659, 3.48782], [3.483481, 8.68993, 5.223375], [5.218742, 6.955009, 5.223375], [5.218742, 8.68993, 3.488114], [3.483186, 6.955659, 6.958931], [3.493393, 8.689158, 8.69243], [5.218742, 6.955364, 8.693202], [5.218742, 8.68993, 6.958636], [6.967114, 0.002503, 0.005775], [6.944091, 1.751049, 1.75432], [8.638737, 0.002503, 1.80338], [8.638737, 1.800108, 0.005775], [6.92749, 0.002503, 3.514626], [6.954003, 1.750277, 5.223375], [8.69634, 0.002503, 5.223375], [8.687796, 1.751049, 3.498026], [6.92749, 0.002503, 6.932124], [6.944091, 1.751049, 8.69243], [8.638737, 0.002503, 8.643371], [8.687796, 1.751049, 6.948724], [6.92749, 3.511355, 0.005775], [6.954003, 5.220103, 1.753549], [8.687796, 3.494754, 1.75432], [8.69634, 5.220103, 0.005775], [6.954297, 3.484548, 3.48782], [6.953648, 5.220103, 5.223375], [8.688568, 3.484842, 5.223375], [8.688568, 5.220103, 3.488114], [6.954297, 3.484548, 6.958931], [6.954003, 5.220103, 8.693202], [8.687796, 3.494754, 8.69243], [8.688568, 5.220103, 6.958636], [6.92749, 6.928852, 0.005775], [6.944091, 8.689158, 1.75432], [8.687796, 6.945452, 1.75432], [8.638737, 8.640099, 0.005775], [6.954297, 6.955659, 3.48782], [6.954003, 8.68993, 5.223375], [8.688568, 6.955364, 5.223375], [8.687796, 8.689158, 3.498026], [6.954297, 6.955659, 6.958931], [6.944091, 8.689158, 8.69243], [8.687796, 6.945452, 8.69243], [8.687796, 8.689158, 6.948724]]}, "relaxed_by_dft_angstrom": {"symbols": ["Zr", "Ni", "Ni", "Ni", "Ni", "Ni", "Ni", "Ni", "Ni", "Ni", "Ni", "Ni", "Ni", "Ni", "Ni", "Ni", "Ni", "Ni", "Ni", "Ni", "Ni", "Ni", "Ni", "Ni", "Ni", "Ni", "Ni", "Ni", "Ni", "Ni", "Ni", "Ni", "Ni", "Ni", "Ni", "Ni", "Ni", "Ni", "Ni", "Ni", "Ni", "Ni", "Ni", "Ni", "Ni", "Ni", "Ni", "Ni", "Ni", "Ni", "Ni", "Ni", "Ni", "Ni", "Ni", "Ni", "Ni", "Ni", "Ni", "Ni", "Ni", "Ni", "Ni", "Ni", "Ni", "Ni", "Ni", "Ni", "Ni", "Ni", "Ni", "Ni", "Ni", "Ni", "Ni", "Ni", "Ni", "Ni", "Ni", "Ni", "Ni", "Ni", "Ni", "Ni", "Ni", "Ni", "Ni", "Ni", "Ni", "Ni", "Ni", "Ni", "Ni", "Ni", "Ni", "Ni", "Ni", "Ni", "Ni", "Ni", "Ni", "Ni", "Ni", "Ni", "Ni", "Ni", "Ni", "Ni"], "cell": [[10.4352, 0.0, 0.0], [0.0, 10.4352, 0.0], [0.0, 0.0, 10.4352]], "positions": [[0.001142, 0.002503, 0.005775], [0.001142, 1.803768, 1.807039], [1.802406, 0.002503, 1.807039], [1.802406, 1.803768, 0.005775], [0.001142, 0.002503, 3.477695], [0.001142, 1.742424, 5.223375], [1.741063, 0.002503, 5.223375], [1.748448, 1.749809, 3.496983], [0.001142, 0.002503, 6.969055], [0.001142, 1.803768, 8.639711], [1.802406, 0.002503, 8.639711], [1.748448, 1.749809, 6.949767], [0.001142, 3.474423, 0.005775], [0.001142, 5.220103, 1.745696], [1.748448, 3.493711, 1.753081], [1.741063, 5.220103, 0.005775], [0.001142, 3.51242, 3.515692], [0.001142, 5.220103, 5.223375], [1.747956, 3.483743, 5.223375], [1.747956, 5.220103, 3.487015], [0.001142, 3.51242, 6.931059], [0.001142, 5.220103, 8.701054], [1.748448, 3.493711, 8.693669], [1.747956, 5.220103, 6.959735], [0.001142, 6.965783, 0.005775], [0.001142, 8.636439, 1.807039], [1.748448, 6.946495, 1.753081], [1.802406, 8.636439, 0.005775], [0.001142, 6.927787, 3.515692], [0.001142, 8.697782, 5.223375], [1.747956, 6.956463, 5.223375], [1.748448, 8.690397, 3.496983], [0.001142, 6.927787, 6.931059], [0.001142, 8.636439, 8.639711], [1.748448, 6.946495, 8.693669], [1.748448, 8.690397, 6.949767], [3.473062, 0.002503, 0.005775], [3.49235, 1.749809, 1.753081], [5.218742, 0.002503, 1.745696], [5.218742, 1.742424, 0.005775], [3.511058, 0.002503, 3.515692], [3.482382, 1.749317, 5.223375], [5.218742, 0.002503, 5.223375], [5.218742, 1.749317, 3.487015], [3.511058, 0.002503, 6.931059], [3.49235, 1.749809, 8.693669], [5.218742, 0.002503, 8.701054], [5.218742, 1.749317, 6.959735], [3.511058, 3.51242, 0.005775], [3.482382, 5.220103, 1.752589], [5.218742, 3.483743, 1.752589], [5.218742, 5.220103, 0.005775], [3.483214, 3.484575, 3.487847], [3.483259, 5.220103, 5.223375], [5.218742, 3.484621, 5.223375], [5.218742, 5.220103, 3.487893], [3.483214, 3.484575, 6.958903], [3.482382, 5.220103, 8.694161], [5.218742, 3.483743, 8.694161], [5.218742, 5.220103, 6.958858], [3.511058, 6.927787, 0.005775], [3.49235, 8.690397, 1.753081], [5.218742, 6.956463, 1.752589], [5.218742, 8.697782, 0.005775], [3.483214, 6.955631, 3.487847], [3.482382, 8.690889, 5.223375], [5.218742, 6.955586, 5.223375], [5.218742, 8.690889, 3.487015], [3.483214, 6.955631, 6.958903], [3.49235, 8.690397, 8.693669], [5.218742, 6.956463, 8.694161], [5.218742, 8.690889, 6.959735], [6.964422, 0.002503, 0.005775], [6.945134, 1.749809, 1.753081], [8.635077, 0.002503, 1.807039], [8.635077, 1.803768, 0.005775], [6.926425, 0.002503, 3.515692], [6.955102, 1.749317, 5.223375], [8.696421, 0.002503, 5.223375], [8.689036, 1.749809, 3.496983], [6.926425, 0.002503, 6.931059], [6.945134, 1.749809, 8.693669], [8.635077, 0.002503, 8.639711], [8.689036, 1.749809, 6.949767], [6.926425, 3.51242, 0.005775], [6.955102, 5.220103, 1.752589], [8.689036, 3.493711, 1.753081], [8.696421, 5.220103, 0.005775], [6.95427, 3.484575, 3.487847], [6.954224, 5.220103, 5.223375], [8.689528, 3.483743, 5.223375], [8.689528, 5.220103, 3.487015], [6.95427, 3.484575, 6.958903], [6.955102, 5.220103, 8.694161], [8.689036, 3.493711, 8.693669], [8.689528, 5.220103, 6.959735], [6.926425, 6.927787, 0.005775], [6.945134, 8.690397, 1.753081], [8.689036, 6.946495, 1.753081], [8.635077, 8.636439, 0.005775], [6.95427, 6.955631, 3.487847], [6.955102, 8.690889, 5.223375], [8.689528, 6.956463, 5.223375], [8.689036, 8.690397, 3.496983], [6.95427, 6.955631, 6.958903], [6.945134, 8.690397, 8.693669], [8.689036, 6.946495, 8.693669], [8.689036, 8.690397, 6.949767]]}}, {"cell": "clean Σ5(210) tilt boundary", "dft_version": "0.2.0", "k_mesh": [5, 4, 2], "energy_eV": -514375.4687607335, "stress_GPa": [[2.1371, 0.0001, -0.1348], [0.0001, 3.2277, -0.0637], [-0.1348, -0.0637, -0.5934]], "total_site_moment_bohr_magnetons": 72.12, "start_made_by": "relaxation in the learned potential PET-OMat", "start_angstrom": {"symbols": ["Ni", "Ni", "Ni", "Ni", "Ni", "Ni", "Ni", "Ni", "Ni", "Ni", "Ni", "Ni", "Ni", "Ni", "Ni", "Ni", "Ni", "Ni", "Ni", "Ni", "Ni", "Ni", "Ni", "Ni", "Ni", "Ni", "Ni", "Ni", "Ni", "Ni", "Ni", "Ni", "Ni", "Ni", "Ni", "Ni", "Ni", "Ni", "Ni", "Ni", "Ni", "Ni", "Ni", "Ni", "Ni", "Ni", "Ni", "Ni", "Ni", "Ni", "Ni", "Ni", "Ni", "Ni", "Ni", "Ni", "Ni", "Ni", "Ni", "Ni", "Ni", "Ni", "Ni", "Ni", "Ni", "Ni", "Ni", "Ni", "Ni", "Ni", "Ni", "Ni", "Ni", "Ni", "Ni", "Ni", "Ni", "Ni", "Ni", "Ni", "Ni", "Ni", "Ni", "Ni", "Ni", "Ni", "Ni", "Ni"], "cell": [[6.9568, 0.0, 0.0], [0.0, 7.777939, -0.0], [-0.028987, 1.490772, 17.769768]], "positions": [[1.725689, 1.976491, 14.00694], [3.465594, 3.524766, 14.529342], [1.725414, 5.067471, 15.390601], [1.724205, 2.766764, 16.230009], [3.46329, 4.294978, 16.908952], [6.940482, 1.99427, 17.748361], [1.750888, 2.046204, 0.839851], [3.490792, 3.594479, 1.362253], [3.485547, 1.214253, 2.464736], [1.741833, 2.018969, 4.109696], [1.741341, 7.460923, 3.548519], [6.948535, 8.245686, 12.904457], [1.735941, 1.999016, 11.820674], [3.474649, 3.552001, 11.259497], [3.475516, 1.204352, 10.425096], [1.737266, 2.798121, 9.601908], [1.737673, 8.230225, 8.861344], [3.477462, 2.002513, 8.084547], [1.73902, 3.568457, 7.284646], [1.739609, 1.229714, 6.507849], [3.479215, 2.772849, 5.767285], [3.480165, 0.477648, 4.944097], [3.464889, 5.86546, 14.00694], [5.204794, 7.413736, 14.529342], [3.464614, 8.956441, 15.390601], [3.463405, 6.655733, 16.230009], [5.20249, 8.183947, 16.908952], [1.722882, 5.88324, 17.748361], [3.490088, 5.935173, 0.839851], [5.229992, 7.483448, 1.362253], [5.224747, 5.103223, 2.464736], [3.481033, 5.907939, 4.109696], [3.480541, 3.571954, 3.548519], [1.730935, 4.356716, 12.904457], [3.475141, 5.887986, 11.820674], [5.213849, 7.44097, 11.259497], [5.214716, 5.093322, 10.425096], [3.476466, 6.68709, 9.601908], [3.476873, 4.341256, 8.861344], [5.216662, 5.891482, 8.084547], [3.47822, 7.457426, 7.284646], [3.478809, 5.118683, 6.507849], [5.218415, 6.661819, 5.767285], [5.219365, 4.366617, 4.944097], [5.204089, 1.976491, 14.00694], [6.943994, 3.524766, 14.529342], [5.203814, 5.067471, 15.390601], [5.202605, 2.766764, 16.230009], [6.94169, 4.294978, 16.908952], [3.462082, 1.99427, 17.748361], [5.229288, 2.046204, 0.839851], [6.969192, 3.594479, 1.362253], [6.963947, 1.214253, 2.464736], [5.220233, 2.018969, 4.109696], [5.219741, 7.460923, 3.548519], [3.470135, 8.245686, 12.904457], [5.214341, 1.999016, 11.820674], [6.953049, 3.552001, 11.259497], [6.953916, 1.204352, 10.425096], [5.215666, 2.798121, 9.601908], [5.216073, 8.230225, 8.861344], [6.955862, 2.002513, 8.084547], [5.21742, 3.568457, 7.284646], [5.218009, 1.229714, 6.507849], [6.957615, 2.772849, 5.767285], [6.958565, 0.477648, 4.944097], [6.943289, 5.86546, 14.00694], [1.726394, 7.413736, 14.529342], [6.943014, 8.956441, 15.390601], [6.941805, 6.655733, 16.230009], [1.72409, 8.183947, 16.908952], [5.201282, 5.88324, 17.748361], [6.968488, 5.935173, 0.839851], [1.751592, 7.483448, 1.362253], [1.746347, 5.103223, 2.464736], [6.959433, 5.907939, 4.109696], [6.958941, 3.571954, 3.548519], [5.209335, 4.356716, 12.904457], [6.953541, 5.887986, 11.820674], [1.735449, 7.44097, 11.259497], [1.736316, 5.093322, 10.425096], [6.954866, 6.68709, 9.601908], [6.955273, 4.341256, 8.861344], [1.738262, 5.891482, 8.084547], [6.95662, 7.457426, 7.284646], [6.957209, 5.118683, 6.507849], [1.740015, 6.661819, 5.767285], [1.740965, 4.366617, 4.944097]]}, "relaxed_by_dft_angstrom": {"symbols": ["Ni", "Ni", "Ni", "Ni", "Ni", "Ni", "Ni", "Ni", "Ni", "Ni", "Ni", "Ni", "Ni", "Ni", "Ni", "Ni", "Ni", "Ni", "Ni", "Ni", "Ni", "Ni", "Ni", "Ni", "Ni", "Ni", "Ni", "Ni", "Ni", "Ni", "Ni", "Ni", "Ni", "Ni", "Ni", "Ni", "Ni", "Ni", "Ni", "Ni", "Ni", "Ni", "Ni", "Ni", "Ni", "Ni", "Ni", "Ni", "Ni", "Ni", "Ni", "Ni", "Ni", "Ni", "Ni", "Ni", "Ni", "Ni", "Ni", "Ni", "Ni", "Ni", "Ni", "Ni", "Ni", "Ni", "Ni", "Ni", "Ni", "Ni", "Ni", "Ni", "Ni", "Ni", "Ni", "Ni", "Ni", "Ni", "Ni", "Ni", "Ni", "Ni", "Ni", "Ni", "Ni", "Ni", "Ni", "Ni"], "cell": [[6.9568, 0.0, 0.0], [0.0, 7.777939, 0.0], [-0.028987, 1.490772, 17.769768]], "positions": [[1.725985, 1.972552, 14.000252], [3.465675, 3.532944, 14.53777], [1.725301, 5.07047, 15.395501], [1.724402, 2.764962, 16.223142], [3.463093, 4.296779, 16.915819], [6.940594, 1.991271, 17.74346], [1.750807, 2.038026, 0.831423], [3.490496, 3.598417, 1.368941], [3.485881, 1.221099, 2.466996], [1.742325, 2.009432, 4.12137], [1.741879, 7.462393, 3.549347], [6.948201, 8.238841, 12.902197], [1.735403, 1.997546, 11.819846], [3.474157, 3.561537, 11.247823], [3.475233, 1.210341, 10.416541], [1.736974, 2.797215, 9.600503], [1.737571, 8.229402, 8.856808], [3.477402, 2.004237, 8.085435], [1.739079, 3.566733, 7.283758], [1.739711, 1.230537, 6.512385], [3.479508, 2.773755, 5.76869], [3.480449, 0.471659, 4.952652], [3.465185, 5.861522, 14.000252], [5.204875, 7.421913, 14.53777], [3.464501, 8.95944, 15.395501], [3.463602, 6.653932, 16.223142], [5.202293, 8.185749, 16.915819], [1.722994, 5.880241, 17.74346], [3.490007, 5.926995, 0.831423], [5.229696, 7.487387, 1.368941], [5.225081, 5.110068, 2.466996], [3.481525, 5.898402, 4.12137], [3.481079, 3.573424, 3.549347], [1.730601, 4.349871, 12.902197], [3.474603, 5.886515, 11.819846], [5.213357, 7.450507, 11.247823], [5.214433, 5.09931, 10.416541], [3.476174, 6.686184, 9.600503], [3.476771, 4.340433, 8.856808], [5.216602, 5.893207, 8.085435], [3.478279, 7.455702, 7.283758], [3.478911, 5.119506, 6.512385], [5.218708, 6.662724, 5.76869], [5.219649, 4.360629, 4.952652], [5.204385, 1.972552, 14.000252], [6.944075, 3.532944, 14.53777], [5.203701, 5.07047, 15.395501], [5.202802, 2.764962, 16.223142], [6.941493, 4.296779, 16.915819], [3.462194, 1.991271, 17.74346], [5.229207, 2.038026, 0.831423], [6.968896, 3.598417, 1.368941], [6.964281, 1.221099, 2.466996], [5.220725, 2.009432, 4.12137], [5.220279, 7.462393, 3.549347], [3.469801, 8.238841, 12.902197], [5.213803, 1.997546, 11.819846], [6.952557, 3.561537, 11.247823], [6.953633, 1.210341, 10.416541], [5.215374, 2.797215, 9.600503], [5.215971, 8.229402, 8.856808], [6.955802, 2.004237, 8.085435], [5.217479, 3.566733, 7.283758], [5.218111, 1.230537, 6.512385], [6.957908, 2.773755, 5.76869], [6.958849, 0.471659, 4.952652], [6.943585, 5.861522, 14.000252], [1.726475, 7.421913, 14.53777], [6.942901, 8.95944, 15.395501], [6.942002, 6.653932, 16.223142], [1.723893, 8.185749, 16.915819], [5.201394, 5.880241, 17.74346], [6.968407, 5.926995, 0.831423], [1.751296, 7.487387, 1.368941], [1.746681, 5.110068, 2.466996], [6.959925, 5.898402, 4.12137], [6.959479, 3.573424, 3.549347], [5.209001, 4.349871, 12.902197], [6.953003, 5.886515, 11.819846], [1.734957, 7.450507, 11.247823], [1.736033, 5.09931, 10.416541], [6.954574, 6.686184, 9.600503], [6.955171, 4.340433, 8.856808], [1.738202, 5.893207, 8.085435], [6.956679, 7.455702, 7.283758], [6.957311, 5.119506, 6.512385], [1.740308, 6.662724, 5.76869], [1.741249, 4.360629, 4.952652]]}}, {"cell": "Σ5(210) tilt boundary with one Zr", "site": "in place of one Ni, 0.5 Å from site 2, 15 neighbours at 2.50–3.04 Å and the next at 3.49", "energy_from_the_grain_eV": -1.243, "dft_version": "0.2.0", "k_mesh": [5, 4, 2], "energy_eV": -512726.8617634961, "stress_GPa": [[0.2541, 0.0013, -0.1487], [0.0013, 0.9959, 0.7513], [-0.1487, 0.7513, -1.4696]], "total_site_moment_bohr_magnetons": 68.55, "start_made_by": "relaxation in the learned potential PET-OMat", "start_angstrom": {"symbols": ["Ni", "Zr", "Ni", "Ni", "Ni", "Ni", "Ni", "Ni", "Ni", "Ni", "Ni", "Ni", "Ni", "Ni", "Ni", "Ni", "Ni", "Ni", "Ni", "Ni", "Ni", "Ni", "Ni", "Ni", "Ni", "Ni", "Ni", "Ni", "Ni", "Ni", "Ni", "Ni", "Ni", "Ni", "Ni", "Ni", "Ni", "Ni", "Ni", "Ni", "Ni", "Ni", "Ni", "Ni", "Ni", "Ni", "Ni", "Ni", "Ni", "Ni", "Ni", "Ni", "Ni", "Ni", "Ni", "Ni", "Ni", "Ni", "Ni", "Ni", "Ni", "Ni", "Ni", "Ni", "Ni", "Ni", "Ni", "Ni", "Ni", "Ni", "Ni", "Ni", "Ni", "Ni", "Ni", "Ni", "Ni", "Ni", "Ni", "Ni", "Ni", "Ni", "Ni", "Ni", "Ni", "Ni", "Ni", "Ni"], "cell": [[6.9568, 0.0, 0.0], [0.0, 7.777939, 0.0], [-0.028987, 1.490772, 17.769768]], "positions": [[1.567388, 1.698993, 14.054738], [3.472964, 3.312856, 14.088309], [1.725686, 4.936747, 15.39871], [1.717471, 2.620604, 16.227602], [3.46399, 4.145307, 16.906857], [6.941605, 1.868521, 17.815686], [1.756557, 1.913955, 0.819603], [3.491605, 3.460953, 1.39567], [3.485707, 1.188888, 2.481264], [1.743096, 2.073721, 4.115611], [1.739843, 7.531915, 3.575472], [6.950601, 8.159328, 12.859615], [1.735705, 2.156845, 11.892716], [3.473436, 3.692159, 11.23702], [3.475638, 1.33896, 10.447054], [1.741152, 2.89765, 9.617123], [1.741407, 8.338173, 8.862626], [3.476888, 2.102215, 8.095986], [1.738416, 3.655763, 7.291193], [1.739022, 1.317579, 6.518265], [3.478776, 2.851375, 5.777117], [3.479982, 0.544278, 4.965382], [3.464295, 5.853965, 14.012721], [5.227676, 7.257658, 14.605171], [3.464659, 8.786674, 15.422311], [3.463647, 6.480336, 16.266182], [5.175819, 8.038981, 16.972894], [1.72557, 5.735542, 17.768318], [3.490388, 5.794207, 0.863023], [5.215137, 7.368341, 1.407671], [5.228602, 5.068464, 2.485821], [3.480819, 5.962302, 4.108234], [3.480474, 3.638199, 3.568115], [1.620627, 4.527118, 12.800581], [3.472294, 5.996371, 11.828772], [5.185735, 7.577767, 11.238314], [5.212261, 5.224756, 10.386983], [3.475802, 6.799171, 9.597611], [3.476338, 4.446712, 8.841423], [5.215144, 5.995633, 8.076413], [3.477853, 7.550136, 7.287537], [3.478457, 5.206368, 6.506166], [5.219001, 6.740631, 5.772849], [5.220736, 4.430784, 4.962469], [5.366042, 1.688228, 14.05454], [6.938892, 3.431761, 14.489235], [5.204059, 4.939408, 15.400306], [5.21144, 2.619741, 16.226297], [6.942153, 4.154419, 16.915416], [3.463158, 1.865929, 17.748867], [5.224589, 1.913681, 0.818502], [6.969509, 3.465034, 1.388111], [6.963282, 1.193739, 2.485391], [5.218764, 2.073737, 4.115983], [5.22086, 7.531758, 3.575408], [3.467536, 8.298676, 12.935149], [5.212463, 2.159391, 11.895277], [6.951622, 3.675194, 11.186773], [6.952546, 1.317153, 10.443607], [5.209629, 2.897726, 9.617554], [5.211305, 8.337854, 8.863118], [6.95513, 2.100429, 8.102118], [5.21691, 3.655636, 7.291118], [5.217765, 1.317638, 6.518365], [6.957457, 2.850366, 5.779695], [6.958366, 0.546288, 4.96401], [6.946169, 5.782762, 14.017817], [1.703716, 7.262499, 14.604887], [6.944363, 8.792957, 15.56444], [6.943758, 6.510157, 16.278201], [1.752102, 8.039132, 16.973962], [5.200853, 5.73622, 17.768202], [6.968762, 5.807394, 0.855934], [1.767498, 7.368451, 1.408039], [1.742173, 5.06863, 2.485738], [6.959526, 5.960996, 4.108414], [6.958835, 3.633612, 3.566625], [5.317716, 4.534767, 12.79671], [6.953571, 6.044964, 11.788225], [1.761553, 7.578208, 11.234738], [1.737426, 5.223516, 10.387234], [6.953974, 6.804557, 9.583972], [6.954554, 4.44558, 8.843578], [1.738748, 5.995656, 8.076745], [6.956155, 7.552378, 7.28466], [6.956799, 5.205881, 6.510198], [1.738953, 6.740586, 5.773041], [1.739267, 4.430742, 4.962468]]}, "relaxed_by_dft_angstrom": {"symbols": ["Ni", "Zr", "Ni", "Ni", "Ni", "Ni", "Ni", "Ni", "Ni", "Ni", "Ni", "Ni", "Ni", "Ni", "Ni", "Ni", "Ni", "Ni", "Ni", "Ni", "Ni", "Ni", "Ni", "Ni", "Ni", "Ni", "Ni", "Ni", "Ni", "Ni", "Ni", "Ni", "Ni", "Ni", "Ni", "Ni", "Ni", "Ni", "Ni", "Ni", "Ni", "Ni", "Ni", "Ni", "Ni", "Ni", "Ni", "Ni", "Ni", "Ni", "Ni", "Ni", "Ni", "Ni", "Ni", "Ni", "Ni", "Ni", "Ni", "Ni", "Ni", "Ni", "Ni", "Ni", "Ni", "Ni", "Ni", "Ni", "Ni", "Ni", "Ni", "Ni", "Ni", "Ni", "Ni", "Ni", "Ni", "Ni", "Ni", "Ni", "Ni", "Ni", "Ni", "Ni", "Ni", "Ni", "Ni", "Ni"], "cell": [[6.9568, 0.0, 0.0], [0.0, 7.777939, 0.0], [-0.028987, 1.490772, 17.769768]], "positions": [[1.562497, 1.700831, 14.056249], [3.465829, 3.316168, 14.079804], [1.727071, 4.95316, 15.402935], [1.715201, 2.624837, 16.23555], [3.463656, 4.15148, 16.909601], [6.94089, 1.874621, 17.818635], [1.755839, 1.925998, 0.824319], [3.490931, 3.473576, 1.396609], [3.48558, 1.19156, 2.47902], [1.742001, 2.066592, 4.117755], [1.741351, 7.525613, 3.573652], [6.947007, 8.166074, 12.851916], [1.736434, 2.143048, 11.890468], [3.473697, 3.676619, 11.232701], [3.474249, 1.332058, 10.443801], [1.741218, 2.896613, 9.616375], [1.740247, 8.335702, 8.864901], [3.476787, 2.099855, 8.09632], [1.738683, 3.653488, 7.291883], [1.739032, 1.315332, 6.519915], [3.479211, 2.849633, 5.779203], [3.480316, 0.541013, 4.964474], [3.466268, 5.879438, 14.013205], [5.235782, 7.266871, 14.601124], [3.465195, 8.785921, 15.422217], [3.464192, 6.485472, 16.269107], [5.175567, 8.043618, 16.969415], [1.723601, 5.745601, 17.770452], [3.490303, 5.809257, 0.864035], [5.215361, 7.374706, 1.405483], [5.226267, 5.065889, 2.484223], [3.481398, 5.953809, 4.106418], [3.481278, 3.626325, 3.569904], [1.610027, 4.526307, 12.784249], [3.474649, 5.985566, 11.827505], [5.182694, 7.564864, 11.233986], [5.215436, 5.21611, 10.392816], [3.475323, 6.794673, 9.596377], [3.476092, 4.446927, 8.843637], [5.215712, 5.991373, 8.077928], [3.477847, 7.547182, 7.287018], [3.47862, 5.204372, 6.506647], [5.219246, 6.739907, 5.772736], [5.220681, 4.428186, 4.960851], [5.370621, 1.702615, 14.056294], [6.9469, 3.435186, 14.505569], [5.203336, 4.95271, 15.402571], [5.212877, 2.625037, 16.235747], [6.941895, 4.162914, 16.915064], [3.462486, 1.875729, 17.750121], [5.224747, 1.926037, 0.824444], [6.96957, 3.470894, 1.385444], [6.963676, 1.190393, 2.483426], [5.220828, 2.066609, 4.117782], [5.221009, 7.525571, 3.573846], [3.470162, 8.298521, 12.922817], [5.211273, 2.142317, 11.889607], [6.951829, 3.659522, 11.18987], [6.953097, 1.309506, 10.443371], [5.209651, 2.896324, 9.615892], [5.212137, 8.335739, 8.864528], [6.955356, 2.097056, 8.101924], [5.217001, 3.653553, 7.291826], [5.218171, 1.315341, 6.519862], [6.957604, 2.849884, 5.779005], [6.958785, 0.542705, 4.963491], [6.944282, 5.780737, 14.022484], [1.695741, 7.2661, 14.601401], [6.943258, 8.804699, 15.562772], [6.942136, 6.523699, 16.280902], [1.751472, 8.043241, 16.969232], [5.201687, 5.74551, 17.770565], [6.968473, 5.818219, 0.860129], [1.766555, 7.374421, 1.405381], [1.744749, 5.065808, 2.484231], [6.95985, 5.954087, 4.107331], [6.959717, 3.628624, 3.564544], [5.330373, 4.522193, 12.783865], [6.950627, 6.046576, 11.790986], [1.76383, 7.564658, 11.235858], [1.733515, 5.216731, 10.393662], [6.954126, 6.801937, 9.585202], [6.95472, 4.441564, 8.847421], [1.738169, 5.991308, 8.077994], [6.956371, 7.548594, 7.284549], [6.957004, 5.203186, 6.511791], [1.739219, 6.739909, 5.772702], [1.740063, 4.428125, 4.960944]]}}, {"cell": "Σ5(210) tilt boundary with one Zr", "site": "in place of one Ni, 0.0 Å from site 3, 12 neighbours at 2.63–2.70 Å and the next at 3.38, -0.2 µB", "energy_from_the_grain_eV": -1.228, "dft_version": "0.2.0", "k_mesh": [5, 4, 2], "energy_eV": -512726.79564350436, "stress_GPa": [[0.4781, 0.0003, -0.1385], [0.0003, 1.7241, -0.0663], [-0.1385, -0.0663, -2.9363]], "total_site_moment_bohr_magnetons": 68.39, "start_made_by": "relaxation in the learned potential PET-OMat", "start_angstrom": {"symbols": ["Ni", "Ni", "Ni", "Ni", "Ni", "Ni", "Ni", "Ni", "Ni", "Ni", "Ni", "Ni", "Ni", "Ni", "Ni", "Ni", "Ni", "Ni", "Ni", "Ni", "Ni", "Ni", "Ni", "Ni", "Ni", "Ni", "Ni", "Ni", "Ni", "Ni", "Ni", "Ni", "Ni", "Ni", "Ni", "Ni", "Ni", "Ni", "Ni", "Ni", "Ni", "Ni", "Ni", "Ni", "Ni", "Ni", "Ni", "Ni", "Ni", "Ni", "Ni", "Ni", "Ni", "Ni", "Ni", "Zr", "Ni", "Ni", "Ni", "Ni", "Ni", "Ni", "Ni", "Ni", "Ni", "Ni", "Ni", "Ni", "Ni", "Ni", "Ni", "Ni", "Ni", "Ni", "Ni", "Ni", "Ni", "Ni", "Ni", "Ni", "Ni", "Ni", "Ni", "Ni", "Ni", "Ni", "Ni", "Ni"], "cell": [[6.9568, 0.0, 0.0], [0.0, 7.777939, 0.0], [-0.028987, 1.490772, 17.769768]], "positions": [[1.638298, 2.000675, 14.039093], [3.465977, 3.477785, 14.527055], [1.727967, 5.064785, 15.419594], [1.725032, 2.771585, 16.266531], [3.463635, 4.300802, 16.927552], [6.941253, 2.005498, 17.787091], [1.747325, 2.055601, 0.869228], [3.490555, 3.607428, 1.378444], [3.485659, 1.230652, 2.490291], [1.7409, 2.01869, 4.114164], [1.741918, 7.466561, 3.567632], [6.948149, 8.210327, 12.911028], [1.640966, 2.015102, 11.797155], [3.47367, 3.492979, 11.274861], [3.475402, 1.229694, 10.353461], [1.737824, 2.790253, 9.573702], [1.739567, 8.227205, 8.810584], [3.477343, 2.012781, 8.039072], [1.739775, 3.566967, 7.2669], [1.738677, 1.233876, 6.489491], [3.479115, 2.780061, 5.752084], [3.48003, 0.477679, 4.952401], [3.465184, 5.822447, 14.02842], [5.238288, 7.418242, 14.6522], [3.464486, 8.993549, 15.474363], [3.46415, 6.664001, 16.238223], [5.198205, 8.194503, 16.975412], [1.733219, 5.886852, 17.767378], [3.49047, 5.941695, 0.8616], [5.230106, 7.505561, 1.401259], [5.221168, 5.115697, 2.481117], [3.481021, 5.904419, 4.124818], [3.480252, 3.583659, 3.551954], [1.720322, 4.341104, 12.908159], [3.474075, 5.834391, 11.801308], [5.24695, 7.437531, 11.150779], [5.208911, 5.082053, 10.402685], [3.475938, 6.683808, 9.59594], [3.476591, 4.328901, 8.85358], [5.206456, 5.8841, 8.072353], [3.478057, 7.454614, 7.270681], [3.47859, 5.118388, 6.50712], [5.217433, 6.661267, 5.768576], [5.220486, 4.367249, 4.948408], [5.2935, 2.001518, 14.039843], [6.944783, 3.595597, 14.598151], [5.201712, 5.064481, 15.419928], [5.203363, 2.771734, 16.266822], [6.942203, 4.298598, 16.954132], [3.462701, 2.023378, 17.806103], [5.23312, 2.055808, 0.869305], [6.969129, 3.622678, 1.381717], [6.964435, 1.228173, 2.486415], [5.221442, 2.018679, 4.113902], [5.218317, 7.466571, 3.567524], [3.469767, 8.2706, 12.909621], [5.306678, 2.015583, 11.797878], [6.952475, 3.613864, 11.194098], [6.953061, 1.198014, 10.345614], [5.21391, 2.790372, 9.57406], [5.213588, 8.227043, 8.81085], [6.955552, 2.004377, 8.055426], [5.216314, 3.56685, 7.266862], [5.218626, 1.233973, 6.48936], [6.957756, 2.778594, 5.757593], [6.958436, 0.47669, 4.950354], [6.943318, 5.884122, 14.014482], [1.693187, 7.418315, 14.65164], [6.943359, 8.959974, 15.480785], [6.942798, 6.636114, 16.292026], [1.72902, 8.194491, 16.975639], [5.192379, 5.886715, 17.767169], [6.968427, 5.943483, 0.871372], [1.751309, 7.505252, 1.401374], [1.750446, 5.116371, 2.481085], [6.959426, 5.904862, 4.118562], [6.958628, 3.580772, 3.551988], [5.218969, 4.34139, 12.908544], [6.952888, 5.896263, 11.815652], [1.701464, 7.43698, 11.14943], [1.741548, 5.081709, 10.402453], [6.954038, 6.651033, 9.546061], [6.95512, 4.33052, 8.828038], [1.747867, 5.88434, 8.072404], [6.956342, 7.454084, 7.263768], [6.956972, 5.120702, 6.503111], [1.740811, 6.661305, 5.768635], [1.739642, 4.367365, 4.948345]]}, "relaxed_by_dft_angstrom": {"symbols": ["Ni", "Ni", "Ni", "Ni", "Ni", "Ni", "Ni", "Ni", "Ni", "Ni", "Ni", "Ni", "Ni", "Ni", "Ni", "Ni", "Ni", "Ni", "Ni", "Ni", "Ni", "Ni", "Ni", "Ni", "Ni", "Ni", "Ni", "Ni", "Ni", "Ni", "Ni", "Ni", "Ni", "Ni", "Ni", "Ni", "Ni", "Ni", "Ni", "Ni", "Ni", "Ni", "Ni", "Ni", "Ni", "Ni", "Ni", "Ni", "Ni", "Ni", "Ni", "Ni", "Ni", "Ni", "Ni", "Zr", "Ni", "Ni", "Ni", "Ni", "Ni", "Ni", "Ni", "Ni", "Ni", "Ni", "Ni", "Ni", "Ni", "Ni", "Ni", "Ni", "Ni", "Ni", "Ni", "Ni", "Ni", "Ni", "Ni", "Ni", "Ni", "Ni", "Ni", "Ni", "Ni", "Ni", "Ni", "Ni"], "cell": [[6.9568, 0.0, 0.0], [0.0, 7.777939, 0.0], [-0.028987, 1.490772, 17.769768]], "positions": [[1.631062, 2.00319, 14.043535], [3.465897, 3.470467, 14.53175], [1.730445, 5.069028, 15.421769], [1.726098, 2.775325, 16.267439], [3.46334, 4.3022, 16.928689], [6.940711, 2.007195, 17.786057], [1.747939, 2.05431, 0.871948], [3.490692, 3.604708, 1.380704], [3.485764, 1.228575, 2.489415], [1.741151, 2.021321, 4.113176], [1.741962, 7.469213, 3.56647], [6.948181, 8.213785, 12.911237], [1.635682, 2.017832, 11.795385], [3.473954, 3.485866, 11.269195], [3.475354, 1.22982, 10.350438], [1.740074, 2.792394, 9.574697], [1.739703, 8.229094, 8.811071], [3.477336, 2.013711, 8.034936], [1.739374, 3.568131, 7.265553], [1.738419, 1.234887, 6.489785], [3.479378, 2.781078, 5.750762], [3.480202, 0.479961, 4.95008], [3.465259, 5.821441, 14.030111], [5.240462, 7.407008, 14.661924], [3.464391, 8.995238, 15.478433], [3.463782, 6.665984, 16.242797], [5.198744, 8.196353, 16.974353], [1.732908, 5.887508, 17.770843], [3.490118, 5.941373, 0.865626], [5.231353, 7.502382, 1.400587], [5.220787, 5.11369, 2.481286], [3.481337, 5.907028, 4.121312], [3.480924, 3.585665, 3.553805], [1.716082, 4.334561, 12.908518], [3.474487, 5.830251, 11.800466], [5.248203, 7.426248, 11.140891], [5.206875, 5.084036, 10.401383], [3.475981, 6.684359, 9.593307], [3.476495, 4.330539, 8.850472], [5.206323, 5.885377, 8.070187], [3.477983, 7.455958, 7.268835], [3.478647, 5.120234, 6.503314], [5.217783, 6.66319, 5.766439], [5.221072, 4.370305, 4.946596], [5.300563, 2.003947, 14.043782], [6.944472, 3.593709, 14.604707], [5.198924, 5.068694, 15.421637], [5.201345, 2.775256, 16.267566], [6.941653, 4.303298, 16.953647], [3.462177, 2.022181, 17.810053], [5.232196, 2.054328, 0.87181], [6.968991, 3.617244, 1.384422], [6.964289, 1.229076, 2.484378], [5.221694, 2.021326, 4.11321], [5.219603, 7.469232, 3.56648], [3.469896, 8.278311, 12.910932], [5.312256, 2.017113, 11.795639], [6.952253, 3.610164, 11.187259], [6.953351, 1.194129, 10.348836], [5.211892, 2.792419, 9.574827], [5.213533, 8.22898, 8.811136], [6.955602, 2.005634, 8.0582], [5.216777, 3.568123, 7.265574], [5.219031, 1.234816, 6.489823], [6.957692, 2.780187, 5.759053], [6.958602, 0.480252, 4.948795], [6.943695, 5.878765, 14.016066], [1.690662, 7.40723, 14.661169], [6.943193, 8.957673, 15.480305], [6.942245, 6.637582, 16.2968], [1.727701, 8.196252, 16.974268], [5.191799, 5.887555, 17.770812], [6.968454, 5.940887, 0.872147], [1.749928, 7.502305, 1.400561], [1.750878, 5.113713, 2.481199], [6.959767, 5.908354, 4.114807], [6.959287, 3.582801, 3.554097], [5.223636, 4.334539, 12.908259], [6.952925, 5.891732, 11.815398], [1.700446, 7.42606, 11.14007], [1.74319, 5.083773, 10.401422], [6.954243, 6.651941, 9.542928], [6.954962, 4.334771, 8.827935], [1.747977, 5.885389, 8.070227], [6.956487, 7.454781, 7.262999], [6.957113, 5.121547, 6.500076], [1.740698, 6.663207, 5.766419], [1.739428, 4.370257, 4.946558]]}}, {"cell": "Σ5(210) tilt boundary with one Zr", "site": "in place of one Ni, 0.5 Å from site 2, 15 neighbours at 2.50–3.09 Å and the next at 3.46", "energy_from_the_grain_eV": -1.208, "dft_version": "0.2.0", "k_mesh": [5, 4, 2], "energy_eV": -512726.82621676807, "stress_GPa": [[0.3054, -0.0012, -0.143], [-0.0012, 0.9397, -0.8532], [-0.143, -0.8532, -1.493]], "total_site_moment_bohr_magnetons": 68.5, "start_made_by": "relaxation in the learned potential PET-OMat", "start_angstrom": {"symbols": ["Ni", "Ni", "Ni", "Ni", "Ni", "Ni", "Ni", "Ni", "Ni", "Ni", "Ni", "Ni", "Ni", "Ni", "Ni", "Ni", "Ni", "Ni", "Ni", "Ni", "Ni", "Ni", "Ni", "Ni", "Ni", "Ni", "Ni", "Ni", "Ni", "Ni", "Ni", "Zr", "Ni", "Ni", "Ni", "Ni", "Ni", "Ni", "Ni", "Ni", "Ni", "Ni", "Ni", "Ni", "Ni", "Ni", "Ni", "Ni", "Ni", "Ni", "Ni", "Ni", "Ni", "Ni", "Ni", "Ni", "Ni", "Ni", "Ni", "Ni", "Ni", "Ni", "Ni", "Ni", "Ni", "Ni", "Ni", "Ni", "Ni", "Ni", "Ni", "Ni", "Ni", "Ni", "Ni", "Ni", "Ni", "Ni", "Ni", "Ni", "Ni", "Ni", "Ni", "Ni", "Ni", "Ni", "Ni", "Ni"], "cell": [[6.9568, 0.0, 0.0], [0.0, 7.777939, 0.0], [-0.028987, 1.490772, 17.769768]], "positions": [[1.725046, 1.854612, 14.019013], [3.465408, 3.419851, 14.511315], [1.728248, 4.946134, 15.38253], [1.730087, 2.639508, 16.22682], [3.462549, 4.168105, 16.905941], [6.940183, 1.87433, 17.769244], [1.783695, 1.89808, 0.815525], [3.489663, 3.479562, 1.376578], [3.484876, 1.129576, 2.499215], [1.71977, 2.130495, 4.191684], [1.566215, 7.69586, 3.595524], [6.947491, 8.232944, 12.915838], [1.733618, 2.068633, 11.847368], [3.474174, 3.628324, 11.25188], [3.475734, 1.283182, 10.445047], [1.734227, 2.880676, 9.623733], [1.743506, 8.315297, 8.891579], [3.477646, 2.103993, 8.126848], [1.743473, 3.680555, 7.309858], [1.762596, 1.342393, 6.572188], [3.479234, 2.911872, 5.815176], [3.480399, 0.609745, 4.979949], [3.465076, 5.752905, 14.002787], [5.207213, 7.312285, 14.522691], [3.464012, 8.842396, 15.405368], [3.463078, 6.531997, 16.205021], [5.197828, 8.065463, 16.923848], [1.723978, 5.739645, 17.710351], [3.489642, 5.781203, 0.813538], [5.22335, 7.317042, 1.42833], [5.351063, 4.937767, 2.364408], [3.484416, 6.090733, 3.675747], [3.480087, 3.542714, 3.560436], [1.731311, 4.345687, 12.901295], [3.474861, 5.953606, 11.834561], [5.213521, 7.516308, 11.262726], [5.216888, 5.176868, 10.429029], [3.476426, 6.765424, 9.617261], [3.477145, 4.431637, 8.881315], [5.212197, 5.990785, 8.093511], [3.478583, 7.549762, 7.295499], [3.47931, 5.239581, 6.503994], [5.224007, 6.775102, 5.77536], [5.217384, 4.455793, 4.959256], [5.204655, 1.854522, 14.018985], [6.94381, 3.416674, 14.505198], [5.200155, 4.946046, 15.382637], [5.19656, 2.639758, 16.226857], [6.94152, 4.161126, 16.883865], [3.461979, 1.847451, 17.764074], [5.195168, 1.8982, 0.815797], [6.967637, 3.422688, 1.327342], [6.964869, 1.300694, 2.421495], [5.242176, 2.132611, 4.192192], [5.39799, 7.700538, 3.596024], [3.469167, 8.231918, 12.915176], [5.216336, 2.068893, 11.84748], [6.952771, 3.630665, 11.250995], [6.954143, 1.283226, 10.441097], [5.218452, 2.880713, 9.623695], [5.210493, 8.315425, 8.891596], [6.956058, 2.100075, 8.117478], [5.213546, 3.680331, 7.309585], [5.195895, 1.342578, 6.571626], [6.958633, 2.889498, 5.824399], [6.959511, 0.608451, 5.118966], [6.943108, 5.74296, 14.007574], [1.723506, 7.3122, 14.522424], [6.942525, 8.848562, 15.415045], [6.941714, 6.532937, 16.2027], [1.727304, 8.065272, 16.923975], [5.199586, 5.739292, 17.709635], [6.967528, 5.803725, 0.75395], [1.756437, 7.316995, 1.427732], [1.620321, 4.938027, 2.366215], [6.95919, 5.962424, 4.108088], [6.96017, 3.618497, 3.563011], [5.207214, 4.345369, 12.901444], [6.953494, 5.954756, 11.841211], [1.73499, 7.516235, 11.262557], [1.734653, 5.176808, 10.428898], [6.954574, 6.763573, 9.626564], [6.955428, 4.433771, 8.866865], [1.743011, 5.990757, 8.093581], [6.956726, 7.555061, 7.350237], [6.957249, 5.232143, 6.519403], [1.735257, 6.774554, 5.775621], [1.743494, 4.455943, 4.959385]]}, "relaxed_by_dft_angstrom": {"symbols": ["Ni", "Ni", "Ni", "Ni", "Ni", "Ni", "Ni", "Ni", "Ni", "Ni", "Ni", "Ni", "Ni", "Ni", "Ni", "Ni", "Ni", "Ni", "Ni", "Ni", "Ni", "Ni", "Ni", "Ni", "Ni", "Ni", "Ni", "Ni", "Ni", "Ni", "Ni", "Zr", "Ni", "Ni", "Ni", "Ni", "Ni", "Ni", "Ni", "Ni", "Ni", "Ni", "Ni", "Ni", "Ni", "Ni", "Ni", "Ni", "Ni", "Ni", "Ni", "Ni", "Ni", "Ni", "Ni", "Ni", "Ni", "Ni", "Ni", "Ni", "Ni", "Ni", "Ni", "Ni", "Ni", "Ni", "Ni", "Ni", "Ni", "Ni", "Ni", "Ni", "Ni", "Ni", "Ni", "Ni", "Ni", "Ni", "Ni", "Ni", "Ni", "Ni", "Ni", "Ni", "Ni", "Ni", "Ni", "Ni"], "cell": [[6.9568, 0.0, 0.0], [0.0, 7.777939, 0.0], [-0.028987, 1.490772, 17.769768]], "positions": [[1.725048, 1.868513, 14.017597], [3.46531, 3.433412, 14.512115], [1.72672, 4.955454, 15.383377], [1.728624, 2.642429, 16.228568], [3.462497, 4.170866, 16.905106], [6.939957, 1.87926, 17.767354], [1.785576, 1.908251, 0.814442], [3.489986, 3.486462, 1.37586], [3.485667, 1.132695, 2.485489], [1.71172, 2.131523, 4.186766], [1.568241, 7.697904, 3.598198], [6.947548, 8.22765, 12.915776], [1.731768, 2.057114, 11.844624], [3.474179, 3.61593, 11.258324], [3.475366, 1.274967, 10.446497], [1.735822, 2.877952, 9.624332], [1.742544, 8.313133, 8.890419], [3.477636, 2.099333, 8.127244], [1.742166, 3.676264, 7.311016], [1.762821, 1.340836, 6.56842], [3.479535, 2.911343, 5.81572], [3.480667, 0.61563, 4.980597], [3.464957, 5.763472, 14.003021], [5.205119, 7.325489, 14.525453], [3.46411, 8.849735, 15.40291], [3.463005, 6.533668, 16.20912], [5.197478, 8.067147, 16.92375], [1.72052, 5.744313, 17.715712], [3.489689, 5.794328, 0.809813], [5.224983, 7.32595, 1.427432], [5.361804, 4.937021, 2.347485], [3.484259, 6.091077, 3.660526], [3.480739, 3.523299, 3.560525], [1.72953, 4.34221, 12.902367], [3.47496, 5.943745, 11.833848], [5.21342, 7.503861, 11.263133], [5.217026, 5.168211, 10.431336], [3.476243, 6.761653, 9.617315], [3.476867, 4.427116, 8.888226], [5.213246, 5.986216, 8.09646], [3.478438, 7.545787, 7.294186], [3.479255, 5.234916, 6.51225], [5.2273, 6.774224, 5.781414], [5.215475, 4.449005, 4.961669], [5.204971, 1.868583, 14.017614], [6.943813, 3.4311, 14.505556], [5.201612, 4.955412, 15.383209], [5.197472, 2.642497, 16.228541], [6.941129, 4.162575, 16.885565], [3.461662, 1.852317, 17.761612], [5.193106, 1.908153, 0.814287], [6.967799, 3.414909, 1.330359], [6.96432, 1.288295, 2.411459], [5.250822, 2.132701, 4.186197], [5.396204, 7.700517, 3.598302], [3.469268, 8.230004, 12.913048], [5.218044, 2.057172, 11.844641], [6.952613, 3.618107, 11.253303], [6.95377, 1.276591, 10.441293], [5.216769, 2.877933, 9.62432], [5.211145, 8.313123, 8.890296], [6.955928, 2.095664, 8.118286], [5.214788, 3.67616, 7.311094], [5.195486, 1.340823, 6.56801], [6.958199, 2.8801, 5.823941], [6.959405, 0.604603, 5.113852], [6.943455, 5.760512, 14.00904], [1.725396, 7.325523, 14.525587], [6.942518, 8.854978, 15.412866], [6.941546, 6.538604, 16.209582], [1.727633, 8.067126, 16.923981], [5.202787, 5.744276, 17.715051], [6.968025, 5.814443, 0.76039], [1.755115, 7.326114, 1.427403], [1.610285, 4.936786, 2.349479], [6.959379, 5.967077, 4.115336], [6.960767, 3.629053, 3.567919], [5.209112, 4.34229, 12.902344], [6.953199, 5.943833, 11.839773], [1.734834, 7.503788, 11.263272], [1.733776, 5.16818, 10.431476], [6.954612, 6.76159, 9.62769], [6.955367, 4.431192, 8.869153], [1.741885, 5.986172, 8.096499], [6.956785, 7.552723, 7.35264], [6.957425, 5.225663, 6.518732], [1.732136, 6.774019, 5.781462], [1.746036, 4.449728, 4.961606]]}}, {"cell": "clean Σ9(221) tilt boundary", "dft_version": "0.2.0", "k_mesh": [5, 5, 2], "energy_eV": -561138.5082560682, "stress_GPa": [[1.4584, -0.0, 0.0], [-0.0, -0.1694, -0.0], [0.0, -0.0, -0.5328]], "total_site_moment_bohr_magnetons": 76.3, "start_made_by": "relaxation in the learned potential PET-OMat", "start_angstrom": {"symbols": ["Ni", "Ni", "Ni", "Ni", "Ni", "Ni", "Ni", "Ni", "Ni", "Ni", "Ni", "Ni", "Ni", "Ni", "Ni", "Ni", "Ni", "Ni", "Ni", "Ni", "Ni", "Ni", "Ni", "Ni", "Ni", "Ni", "Ni", "Ni", "Ni", "Ni", "Ni", "Ni", "Ni", "Ni", "Ni", "Ni", "Ni", "Ni", "Ni", "Ni", "Ni", "Ni", "Ni", "Ni", "Ni", "Ni", "Ni", "Ni", "Ni", "Ni", "Ni", "Ni", "Ni", "Ni", "Ni", "Ni", "Ni", "Ni", "Ni", "Ni", "Ni", "Ni", "Ni", "Ni", "Ni", "Ni", "Ni", "Ni", "Ni", "Ni", "Ni", "Ni", "Ni", "Ni", "Ni", "Ni", "Ni", "Ni", "Ni", "Ni", "Ni", "Ni", "Ni", "Ni", "Ni", "Ni", "Ni", "Ni", "Ni", "Ni", "Ni", "Ni", "Ni", "Ni", "Ni", "Ni"], "cell": [[7.378801, -0.0, -0.0], [0.0, 7.378801, -0.0], [0.0, 0.0, 19.057389]], "positions": [[3.07473, 4.954453, 14.376013], [4.304531, 1.265053, 15.427289], [3.07473, 3.251976, 15.909833], [4.304531, 5.379614, 16.408877], [3.07473, 7.372618, 17.054974], [4.304531, 2.057032, 17.678856], [3.07473, 4.133414, 18.191449], [4.304531, 6.157367, 18.790021], [0.61513, 0.814702, 0.331964], [1.84493, 2.904012, 0.885254], [0.61513, 4.940148, 1.484586], [1.84493, 6.964101, 2.083158], [0.61513, 1.661682, 2.595752], [1.84493, 3.724896, 3.219634], [0.61513, 5.717901, 3.86573], [1.84493, 0.466738, 4.364774], [1.84493, 6.941376, 13.893469], [3.07473, 1.690213, 13.394425], [1.84493, 3.683218, 12.748328], [3.07473, 5.746432, 12.124446], [1.84493, 0.444014, 11.611853], [3.07473, 2.467966, 11.013281], [1.84493, 4.504102, 10.413949], [3.07473, 6.593412, 9.860659], [1.84493, 1.250748, 9.261327], [3.07473, 3.2747, 8.662755], [1.84493, 5.351082, 8.150161], [3.07473, 0.035496, 7.526279], [1.84493, 2.0285, 6.880183], [3.07473, 4.156139, 6.381139], [1.84493, 6.143061, 5.898594], [3.07473, 2.453661, 4.847318], [5.534331, 4.954453, 14.376013], [6.764131, 1.265053, 15.427289], [5.534331, 3.251976, 15.909833], [6.764131, 5.379614, 16.408877], [5.534331, 7.372618, 17.054974], [6.764131, 2.057032, 17.678856], [5.534331, 4.133414, 18.191449], [6.764131, 6.157367, 18.790021], [3.07473, 0.814702, 0.331964], [4.304531, 2.904012, 0.885254], [3.07473, 4.940148, 1.484586], [4.304531, 6.964101, 2.083158], [3.07473, 1.661682, 2.595752], [4.304531, 3.724896, 3.219634], [3.07473, 5.717901, 3.86573], [4.304531, 0.466738, 4.364774], [4.304531, 6.941376, 13.893469], [5.534331, 1.690213, 13.394425], [4.304531, 3.683218, 12.748328], [5.534331, 5.746432, 12.124446], [4.304531, 0.444014, 11.611853], [5.534331, 2.467966, 11.013281], [4.304531, 4.504102, 10.413949], [5.534331, 6.593412, 9.860659], [4.304531, 1.250748, 9.261327], [5.534331, 3.2747, 8.662755], [4.304531, 5.351082, 8.150161], [5.534331, 0.035496, 7.526279], [4.304531, 2.0285, 6.880183], [5.534331, 4.156139, 6.381139], [4.304531, 6.143061, 5.898594], [5.534331, 2.453661, 4.847318], [0.61513, 4.954453, 14.376013], [1.84493, 1.265053, 15.427289], [0.61513, 3.251976, 15.909833], [1.84493, 5.379614, 16.408877], [0.61513, 7.372618, 17.054974], [1.84493, 2.057032, 17.678856], [0.61513, 4.133414, 18.191449], [1.84493, 6.157367, 18.790021], [5.534331, 0.814702, 0.331964], [6.764131, 2.904012, 0.885254], [5.534331, 4.940148, 1.484586], [6.764131, 6.964101, 2.083158], [5.534331, 1.661682, 2.595752], [6.764131, 3.724896, 3.219634], [5.534331, 5.717901, 3.86573], [6.764131, 0.466738, 4.364774], [6.764131, 6.941376, 13.893469], [0.61513, 1.690213, 13.394425], [6.764131, 3.683218, 12.748328], [0.61513, 5.746432, 12.124446], [6.764131, 0.444014, 11.611853], [0.61513, 2.467966, 11.013281], [6.764131, 4.504102, 10.413949], [0.61513, 6.593412, 9.860659], [6.764131, 1.250748, 9.261327], [0.61513, 3.2747, 8.662755], [6.764131, 5.351082, 8.150161], [0.61513, 0.035496, 7.526279], [6.764131, 2.0285, 6.880183], [0.61513, 4.156139, 6.381139], [6.764131, 6.143061, 5.898594], [0.61513, 2.453661, 4.847318]]}, "relaxed_by_dft_angstrom": {"symbols": ["Ni", "Ni", "Ni", "Ni", "Ni", "Ni", "Ni", "Ni", "Ni", "Ni", "Ni", "Ni", "Ni", "Ni", "Ni", "Ni", "Ni", "Ni", "Ni", "Ni", "Ni", "Ni", "Ni", "Ni", "Ni", "Ni", "Ni", "Ni", "Ni", "Ni", "Ni", "Ni", "Ni", "Ni", "Ni", "Ni", "Ni", "Ni", "Ni", "Ni", "Ni", "Ni", "Ni", "Ni", "Ni", "Ni", "Ni", "Ni", "Ni", "Ni", "Ni", "Ni", "Ni", "Ni", "Ni", "Ni", "Ni", "Ni", "Ni", "Ni", "Ni", "Ni", "Ni", "Ni", "Ni", "Ni", "Ni", "Ni", "Ni", "Ni", "Ni", "Ni", "Ni", "Ni", "Ni", "Ni", "Ni", "Ni", "Ni", "Ni", "Ni", "Ni", "Ni", "Ni", "Ni", "Ni", "Ni", "Ni", "Ni", "Ni", "Ni", "Ni", "Ni", "Ni", "Ni", "Ni"], "cell": [[7.378801, 0.0, 0.0], [0.0, 7.378801, 0.0], [0.0, 0.0, 19.057389]], "positions": [[3.07473, 4.957067, 14.374823], [4.304531, 1.267666, 15.428479], [3.07473, 3.258985, 15.918489], [4.304531, 5.375549, 16.419784], [3.07473, 7.376169, 17.06123], [4.304531, 2.056796, 17.678115], [3.07473, 4.130511, 18.196071], [4.304531, 6.160526, 18.795124], [0.61513, 0.817953, 0.330651], [1.84493, 2.90076, 0.886568], [0.61513, 4.936989, 1.479484], [1.84493, 6.967003, 2.078536], [0.61513, 1.661918, 2.596492], [1.84493, 3.721346, 3.213377], [0.61513, 5.721965, 3.854824], [1.84493, 0.459728, 4.356119], [1.84493, 6.948386, 13.884813], [3.07473, 1.686149, 13.383518], [1.84493, 3.686769, 12.742072], [3.07473, 5.746197, 12.125187], [1.84493, 0.441111, 11.607231], [3.07473, 2.471125, 11.008178], [1.84493, 4.507354, 10.415262], [3.07473, 6.590161, 9.859345], [1.84493, 1.247589, 9.266429], [3.07473, 3.277603, 8.667377], [1.84493, 5.351318, 8.149421], [3.07473, 0.031945, 7.532536], [1.84493, 2.032565, 6.891089], [3.07473, 4.149129, 6.389794], [1.84493, 6.140448, 5.899784], [3.07473, 2.451047, 4.846129], [5.534331, 4.957067, 14.374823], [6.764131, 1.267666, 15.428479], [5.534331, 3.258985, 15.918489], [6.764131, 5.375549, 16.419784], [5.534331, 7.376169, 17.06123], [6.764131, 2.056796, 17.678115], [5.534331, 4.130511, 18.196071], [6.764131, 6.160526, 18.795124], [3.07473, 0.817953, 0.330651], [4.304531, 2.90076, 0.886568], [3.07473, 4.936989, 1.479484], [4.304531, 6.967003, 2.078536], [3.07473, 1.661918, 2.596492], [4.304531, 3.721346, 3.213377], [3.07473, 5.721965, 3.854824], [4.304531, 0.459728, 4.356119], [4.304531, 6.948386, 13.884813], [5.534331, 1.686149, 13.383518], [4.304531, 3.686769, 12.742072], [5.534331, 5.746197, 12.125187], [4.304531, 0.441111, 11.607231], [5.534331, 2.471125, 11.008178], [4.304531, 4.507354, 10.415262], [5.534331, 6.590161, 9.859345], [4.304531, 1.247589, 9.266429], [5.534331, 3.277603, 8.667377], [4.304531, 5.351318, 8.149421], [5.534331, 0.031945, 7.532536], [4.304531, 2.032565, 6.891089], [5.534331, 4.149129, 6.389794], [4.304531, 6.140448, 5.899784], [5.534331, 2.451047, 4.846129], [0.61513, 4.957067, 14.374823], [1.84493, 1.267666, 15.428479], [0.61513, 3.258985, 15.918489], [1.84493, 5.375549, 16.419784], [0.61513, 7.376169, 17.06123], [1.84493, 2.056796, 17.678115], [0.61513, 4.130511, 18.196071], [1.84493, 6.160526, 18.795124], [5.534331, 0.817953, 0.330651], [6.764131, 2.90076, 0.886568], [5.534331, 4.936989, 1.479484], [6.764131, 6.967003, 2.078536], [5.534331, 1.661918, 2.596492], [6.764131, 3.721346, 3.213377], [5.534331, 5.721965, 3.854824], [6.764131, 0.459728, 4.356119], [6.764131, 6.948386, 13.884813], [0.61513, 1.686149, 13.383518], [6.764131, 3.686769, 12.742072], [0.61513, 5.746197, 12.125187], [6.764131, 0.441111, 11.607231], [0.61513, 2.471125, 11.008178], [6.764131, 4.507354, 10.415262], [0.61513, 6.590161, 9.859345], [6.764131, 1.247589, 9.266429], [0.61513, 3.277603, 8.667377], [6.764131, 5.351318, 8.149421], [0.61513, 0.031945, 7.532536], [6.764131, 2.032565, 6.891089], [0.61513, 4.149129, 6.389794], [6.764131, 6.140448, 5.899784], [0.61513, 2.451047, 4.846129]]}}, {"cell": "Σ9(221) tilt boundary with one Zr", "site": "in place of one Ni, 0.5 Å from site 2, with like sites only 2.46 Å apart, 15 neighbours at 2.36–3.22 Å and the next at 3.49", "energy_from_the_grain_eV": -1.151, "dft_version": "0.2.0", "k_mesh": [5, 5, 2], "energy_eV": -559489.7844421688, "stress_GPa": [[0.0213, -0.0, -0.0], [-0.0, -1.865, 0.2985], [-0.0, 0.2985, -2.2513]], "total_site_moment_bohr_magnetons": 73.01, "start_made_by": "relaxation in the learned potential PET-OMat", "start_angstrom": {"symbols": ["Ni", "Ni", "Ni", "Ni", "Ni", "Ni", "Ni", "Ni", "Ni", "Ni", "Ni", "Ni", "Ni", "Ni", "Ni", "Ni", "Ni", "Ni", "Ni", "Ni", "Ni", "Ni", "Ni", "Ni", "Ni", "Ni", "Ni", "Ni", "Ni", "Ni", "Ni", "Ni", "Ni", "Ni", "Ni", "Ni", "Ni", "Ni", "Ni", "Ni", "Ni", "Ni", "Ni", "Ni", "Ni", "Ni", "Ni", "Ni", "Ni", "Ni", "Ni", "Ni", "Ni", "Ni", "Ni", "Ni", "Ni", "Ni", "Ni", "Ni", "Ni", "Ni", "Ni", "Ni", "Ni", "Ni", "Zr", "Ni", "Ni", "Ni", "Ni", "Ni", "Ni", "Ni", "Ni", "Ni", "Ni", "Ni", "Ni", "Ni", "Ni", "Ni", "Ni", "Ni", "Ni", "Ni", "Ni", "Ni", "Ni", "Ni", "Ni", "Ni", "Ni", "Ni", "Ni", "Ni"], "cell": [[7.378801, 0.0, 0.0], [0.0, 7.378801, 0.0], [0.0, 0.0, 19.057389]], "positions": [[3.058219, 4.994999, 14.404193], [4.305475, 1.176067, 15.491177], [3.113422, 3.205911, 15.922136], [4.305475, 5.353501, 16.452302], [3.099303, 7.347818, 17.177444], [4.305475, 2.030919, 17.724425], [3.069978, 4.096311, 18.203423], [4.305475, 6.106368, 18.856678], [0.616074, 0.800117, 0.35747], [1.8436, 2.882241, 0.894007], [0.616074, 4.906761, 1.522936], [1.84326, 6.942416, 2.110404], [0.616074, 1.649164, 2.607513], [1.846198, 3.696776, 3.239435], [0.616074, 5.694985, 3.885845], [1.844922, 0.452008, 4.360323], [1.911682, 7.022478, 13.697272], [3.07457, 1.778422, 13.453321], [1.822552, 3.746682, 12.776938], [3.086149, 5.756131, 12.090946], [1.859679, 0.495159, 11.529515], [3.072999, 2.52574, 11.032323], [1.84701, 4.538356, 10.395234], [3.082591, 6.620443, 9.841216], [1.847789, 1.294918, 9.252142], [3.076137, 3.310392, 8.66305], [1.847876, 5.376642, 8.134542], [3.078092, 0.066759, 7.533851], [1.846152, 2.067437, 6.901026], [3.076785, 4.167691, 6.371503], [1.847775, 6.162844, 5.911391], [3.077148, 2.430969, 4.867842], [5.55273, 4.994999, 14.404193], [6.713292, 1.027096, 15.460012], [5.497527, 3.205911, 15.922136], [6.749521, 5.390048, 16.468014], [5.511646, 7.347818, 17.177444], [6.763438, 2.028277, 17.683365], [5.540971, 4.096311, 18.203423], [6.767449, 6.116485, 18.851252], [3.078345, 0.788778, 0.385894], [4.305475, 2.884448, 0.912642], [3.072827, 4.903976, 1.516677], [4.305475, 6.938083, 2.117297], [3.074839, 1.650219, 2.618158], [4.305475, 3.700825, 3.243587], [3.07542, 5.698274, 3.884482], [4.305475, 0.450831, 4.365087], [4.305475, 6.970009, 13.855125], [5.536379, 1.778422, 13.453321], [4.305475, 3.742438, 12.75672], [5.5248, 5.756131, 12.090946], [4.305475, 0.492193, 11.627258], [5.53795, 2.52574, 11.032323], [4.305475, 4.530537, 10.397767], [5.528359, 6.620443, 9.841216], [4.305475, 1.290541, 9.288225], [5.534812, 3.310392, 8.66305], [4.305475, 5.374145, 8.140449], [5.532857, 0.066759, 7.533851], [4.305475, 2.064154, 6.911945], [5.534164, 4.167691, 6.371503], [4.305475, 6.161411, 5.914741], [5.533801, 2.430969, 4.867842], [0.616074, 5.270205, 14.358], [1.897657, 1.027096, 15.460012], [0.616074, 3.188072, 15.502642], [1.861428, 5.390048, 16.468014], [0.616074, 7.346251, 17.147313], [1.847512, 2.028277, 17.683365], [0.616074, 4.098323, 18.181909], [1.8435, 6.116485, 18.851252], [5.532604, 0.788778, 0.385894], [6.767349, 2.882241, 0.894007], [5.538122, 4.903976, 1.516677], [6.767689, 6.942416, 2.110404], [5.53611, 1.650219, 2.618158], [6.764751, 3.696776, 3.239435], [5.535529, 5.698274, 3.884482], [6.766027, 0.452008, 4.360323], [6.699267, 7.022478, 13.697272], [0.616074, 1.646063, 13.327436], [6.788397, 3.746682, 12.776938], [0.616074, 5.792517, 12.047318], [6.75127, 0.495159, 11.529515], [0.616074, 2.526277, 11.004576], [6.76394, 4.538356, 10.395234], [0.616074, 6.627882, 9.813377], [6.76316, 1.294918, 9.252142], [0.616074, 3.315849, 8.657219], [6.763073, 5.376642, 8.134542], [0.616074, 0.069239, 7.518052], [6.764797, 2.067437, 6.901026], [0.616074, 4.169431, 6.365793], [6.763174, 6.162844, 5.911391], [0.616074, 2.430531, 4.862271]]}, "relaxed_by_dft_angstrom": {"symbols": ["Ni", "Ni", "Ni", "Ni", "Ni", "Ni", "Ni", "Ni", "Ni", "Ni", "Ni", "Ni", "Ni", "Ni", "Ni", "Ni", "Ni", "Ni", "Ni", "Ni", "Ni", "Ni", "Ni", "Ni", "Ni", "Ni", "Ni", "Ni", "Ni", "Ni", "Ni", "Ni", "Ni", "Ni", "Ni", "Ni", "Ni", "Ni", "Ni", "Ni", "Ni", "Ni", "Ni", "Ni", "Ni", "Ni", "Ni", "Ni", "Ni", "Ni", "Ni", "Ni", "Ni", "Ni", "Ni", "Ni", "Ni", "Ni", "Ni", "Ni", "Ni", "Ni", "Ni", "Ni", "Ni", "Ni", "Zr", "Ni", "Ni", "Ni", "Ni", "Ni", "Ni", "Ni", "Ni", "Ni", "Ni", "Ni", "Ni", "Ni", "Ni", "Ni", "Ni", "Ni", "Ni", "Ni", "Ni", "Ni", "Ni", "Ni", "Ni", "Ni", "Ni", "Ni", "Ni", "Ni"], "cell": [[7.378801, 0.0, 0.0], [0.0, 7.378801, 0.0], [0.0, 0.0, 19.057389]], "positions": [[3.057209, 4.988291, 14.406431], [4.305475, 1.198128, 15.484856], [3.120249, 3.215768, 15.949816], [4.305475, 5.349641, 16.458062], [3.102808, 7.35309, 17.166932], [4.305475, 2.032737, 17.730569], [3.068837, 4.101074, 18.217962], [4.305475, 6.114426, 18.85348], [0.616074, 0.797911, 0.351408], [1.841606, 2.878861, 0.898967], [0.616074, 4.913102, 1.521785], [1.843026, 6.943049, 2.110639], [0.616074, 1.643298, 2.607726], [1.845508, 3.695714, 3.236328], [0.616074, 5.693632, 3.884028], [1.844671, 0.45267, 4.365199], [1.904333, 7.017419, 13.712394], [3.076206, 1.769652, 13.437185], [1.825424, 3.744081, 12.767808], [3.086746, 5.760031, 12.093843], [1.862031, 0.491552, 11.534001], [3.073277, 2.522536, 11.027421], [1.845926, 4.538383, 10.394556], [3.082228, 6.621356, 9.840308], [1.848689, 1.292527, 9.249027], [3.075888, 3.309684, 8.661381], [1.847253, 5.378824, 8.136003], [3.078018, 0.066261, 7.531174], [1.846258, 2.068429, 6.898906], [3.076499, 4.168945, 6.373636], [1.847838, 6.160336, 5.909747], [3.076473, 2.43396, 4.866302], [5.55374, 4.988291, 14.406431], [6.699824, 1.030682, 15.452934], [5.4907, 3.215768, 15.949816], [6.745985, 5.391022, 16.469671], [5.508142, 7.35309, 17.166932], [6.763608, 2.030874, 17.689694], [5.542113, 4.101074, 18.217962], [6.765984, 6.123375, 18.845572], [3.079684, 0.786093, 0.385634], [4.305475, 2.88153, 0.917594], [3.072049, 4.906626, 1.517472], [4.305475, 6.938191, 2.118877], [3.074239, 1.646332, 2.620196], [4.305475, 3.700047, 3.241145], [3.075602, 5.695929, 3.88568], [4.305475, 0.452042, 4.371177], [4.305475, 6.968347, 13.866659], [5.534743, 1.769652, 13.437185], [4.305475, 3.741949, 12.752182], [5.524203, 5.760031, 12.093843], [4.305475, 0.487871, 11.621796], [5.537672, 2.522536, 11.027421], [4.305475, 4.531644, 10.397664], [5.528721, 6.621356, 9.840308], [4.305475, 1.289088, 9.281737], [5.535061, 3.309684, 8.661381], [4.305475, 5.374682, 8.140252], [5.532932, 0.066261, 7.531174], [4.305475, 2.064295, 6.908824], [5.53445, 4.168945, 6.373636], [4.305475, 6.159417, 5.913683], [5.534476, 2.43396, 4.866302], [0.616074, 5.259615, 14.352849], [1.911125, 1.030682, 15.452934], [0.616074, 3.17982, 15.476463], [1.864964, 5.391022, 16.469671], [0.616074, 7.346641, 17.128841], [1.847341, 2.030874, 17.689694], [0.616074, 4.106323, 18.191545], [1.844966, 6.123375, 18.845572], [5.531265, 0.786093, 0.385634], [6.769343, 2.878861, 0.898967], [5.538901, 4.906626, 1.517472], [6.767923, 6.943049, 2.110639], [5.53671, 1.646332, 2.620196], [6.765441, 3.695714, 3.236328], [5.535347, 5.695929, 3.88568], [6.766278, 0.45267, 4.365199], [6.706616, 7.017419, 13.712394], [0.616074, 1.644312, 13.326583], [6.785525, 3.744081, 12.767808], [0.616074, 5.793672, 12.04748], [6.748918, 0.491552, 11.534001], [0.616074, 2.51767, 11.002135], [6.765023, 4.538383, 10.394556], [0.616074, 6.630003, 9.817793], [6.76226, 1.292527, 9.249027], [0.616074, 3.313799, 8.657865], [6.763696, 5.378824, 8.136003], [0.616074, 0.068779, 7.516808], [6.764691, 2.068429, 6.898906], [0.616074, 4.170222, 6.369574], [6.763111, 6.160336, 5.909747], [0.616074, 2.433843, 4.860677]]}}, {"cell": "Σ9(221) tilt boundary with one Zr", "site": "in place of one Ni, 0.3 Å from site 3, with like sites only 2.46 Å apart, 13 neighbours at 2.48–3.02 Å and the next at 3.60", "energy_from_the_grain_eV": -0.636, "dft_version": "0.2.0", "k_mesh": [5, 5, 2], "energy_eV": -559489.2406368816, "stress_GPa": [[-0.4248, -0.0, -0.0], [-0.0, -1.4081, 0.6821], [-0.0, 0.6821, -2.8809]], "total_site_moment_bohr_magnetons": 73.11, "start_made_by": "relaxation in the learned potential PET-OMat", "start_angstrom": {"symbols": ["Ni", "Ni", "Ni", "Ni", "Ni", "Ni", "Ni", "Ni", "Ni", "Ni", "Ni", "Ni", "Ni", "Ni", "Ni", "Ni", "Ni", "Ni", "Ni", "Ni", "Ni", "Ni", "Ni", "Ni", "Ni", "Ni", "Ni", "Ni", "Zr", "Ni", "Ni", "Ni", "Ni", "Ni", "Ni", "Ni", "Ni", "Ni", "Ni", "Ni", "Ni", "Ni", "Ni", "Ni", "Ni", "Ni", "Ni", "Ni", "Ni", "Ni", "Ni", "Ni", "Ni", "Ni", "Ni", "Ni", "Ni", "Ni", "Ni", "Ni", "Ni", "Ni", "Ni", "Ni", "Ni", "Ni", "Ni", "Ni", "Ni", "Ni", "Ni", "Ni", "Ni", "Ni", "Ni", "Ni", "Ni", "Ni", "Ni", "Ni", "Ni", "Ni", "Ni", "Ni", "Ni", "Ni", "Ni", "Ni", "Ni", "Ni", "Ni", "Ni", "Ni", "Ni", "Ni", "Ni"], "cell": [[7.378801, 0.0, 0.0], [0.0, 7.378801, 0.0], [0.0, 0.0, 19.057389]], "positions": [[3.077493, 4.925927, 14.387047], [4.307574, 1.304967, 15.421631], [3.077741, 3.28008, 15.944035], [4.30615, 5.420066, 16.404235], [3.075796, 7.416638, 17.039752], [4.307799, 2.088465, 17.677577], [3.077369, 4.176274, 18.18207], [4.304841, 6.213762, 18.772238], [0.61405, 0.857638, 0.311396], [1.845874, 2.952429, 0.858863], [0.615997, 5.001228, 1.442351], [1.845874, 7.005791, 2.036702], [0.612699, 1.715561, 2.54927], [1.845874, 3.799497, 3.149509], [0.619706, 5.777965, 3.8644], [1.845874, 0.524204, 4.273377], [1.845874, 6.918599, 13.955137], [3.077537, 1.640661, 13.385728], [1.845874, 3.63957, 12.772407], [3.074184, 5.698022, 12.171395], [1.845874, 0.378993, 11.671005], [3.076988, 2.422296, 11.039702], [1.845874, 4.440639, 10.449914], [3.075962, 6.508859, 9.929824], [1.845874, 1.173327, 9.356184], [3.080423, 3.219831, 8.684859], [1.845874, 5.267293, 8.186194], [3.134672, -0.114485, 7.684733], [1.845874, 1.788512, 6.752272], [3.082389, 4.196826, 6.388282], [1.845874, 6.234202, 5.921377], [3.122207, 2.573574, 4.734894], [5.535275, 4.934174, 14.382004], [6.762975, 1.304967, 15.421631], [5.535275, 3.282188, 15.937702], [6.7644, 5.420066, 16.404235], [5.535275, 7.417471, 17.048989], [6.76275, 2.088465, 17.677577], [5.535275, 4.179702, 18.17776], [6.765709, 6.213762, 18.772238], [3.077698, 0.857638, 0.311396], [4.310102, 2.953135, 0.863424], [3.075751, 5.001228, 1.442351], [4.301931, 7.020543, 2.084356], [3.07905, 1.715561, 2.54927], [4.325301, 3.823797, 3.142383], [3.072043, 5.777965, 3.8644], [4.295831, 0.527796, 4.382039], [4.305083, 6.924179, 13.930978], [5.535275, 1.63722, 13.379001], [4.307268, 3.641382, 12.77332], [5.535275, 5.7126, 12.158372], [4.304378, 0.389364, 11.631517], [5.535275, 2.420489, 11.034933], [4.314284, 4.456423, 10.465088], [5.535275, 6.537937, 9.886728], [4.301262, 1.206085, 9.300043], [5.535275, 3.207514, 8.690169], [4.326001, 5.252168, 8.191344], [5.535275, -0.011478, 7.592187], [4.3403, 1.995949, 6.860595], [5.535275, 4.157951, 6.407082], [4.318241, 6.187075, 5.92034], [5.535275, 2.545358, 4.803202], [0.614255, 4.925927, 14.387047], [1.845874, 1.312425, 15.42216], [0.614007, 3.28008, 15.944035], [1.845874, 5.417155, 16.403585], [0.615952, 7.416638, 17.039752], [1.845874, 2.089339, 17.674552], [0.614379, 4.176274, 18.18207], [1.845874, 6.208029, 18.761664], [5.535275, 0.85789, 0.331626], [6.760448, 2.953135, 0.863424], [5.535275, 5.01432, 1.434571], [6.768618, 7.020543, 2.084356], [5.535275, 1.716182, 2.590078], [6.745248, 3.823797, 3.142383], [5.535275, 5.799907, 3.856757], [6.774719, 0.527796, 4.382039], [6.765466, 6.924179, 13.930978], [0.614211, 1.640661, 13.385728], [6.763282, 3.641382, 12.77332], [0.617564, 5.698022, 12.171395], [6.766172, 0.389364, 11.631517], [0.614761, 2.422296, 11.039702], [6.756265, 4.456423, 10.465088], [0.615786, 6.508859, 9.929824], [6.769288, 1.206085, 9.300043], [0.611325, 3.219831, 8.684859], [6.744549, 5.252168, 8.191344], [0.557077, -0.114485, 7.684733], [6.730249, 1.995949, 6.860595], [0.609359, 4.196826, 6.388282], [6.752309, 6.187075, 5.92034], [0.569541, 2.573574, 4.734894]]}, "relaxed_by_dft_angstrom": {"symbols": ["Ni", "Ni", "Ni", "Ni", "Ni", "Ni", "Ni", "Ni", "Ni", "Ni", "Ni", "Ni", "Ni", "Ni", "Ni", "Ni", "Ni", "Ni", "Ni", "Ni", "Ni", "Ni", "Ni", "Ni", "Ni", "Ni", "Ni", "Ni", "Zr", "Ni", "Ni", "Ni", "Ni", "Ni", "Ni", "Ni", "Ni", "Ni", "Ni", "Ni", "Ni", "Ni", "Ni", "Ni", "Ni", "Ni", "Ni", "Ni", "Ni", "Ni", "Ni", "Ni", "Ni", "Ni", "Ni", "Ni", "Ni", "Ni", "Ni", "Ni", "Ni", "Ni", "Ni", "Ni", "Ni", "Ni", "Ni", "Ni", "Ni", "Ni", "Ni", "Ni", "Ni", "Ni", "Ni", "Ni", "Ni", "Ni", "Ni", "Ni", "Ni", "Ni", "Ni", "Ni", "Ni", "Ni", "Ni", "Ni", "Ni", "Ni", "Ni", "Ni", "Ni", "Ni", "Ni", "Ni"], "cell": [[7.378801, 0.0, 0.0], [0.0, 7.378801, 0.0], [0.0, 0.0, 19.057389]], "positions": [[3.07761, 4.929431, 14.389124], [4.308361, 1.304473, 15.423015], [3.077744, 3.280246, 15.939888], [4.305952, 5.420307, 16.405481], [3.075639, 7.417784, 17.040676], [4.307803, 2.091909, 17.67647], [3.077606, 4.176787, 18.182525], [4.305418, 6.213844, 18.773249], [0.614535, 0.860366, 0.309853], [1.845874, 2.955214, 0.860224], [0.616903, 5.000453, 1.447811], [1.845874, 7.007104, 2.030955], [0.613206, 1.718902, 2.54917], [1.845874, 3.794429, 3.159583], [0.623401, 5.778982, 3.862559], [1.845874, 0.524668, 4.267363], [1.845874, 6.91829, 13.949505], [3.0777, 1.642499, 13.387207], [1.845874, 3.642175, 12.774133], [3.074043, 5.699215, 12.169792], [1.845874, 0.380775, 11.671676], [3.076475, 2.423462, 11.040102], [1.845874, 4.441793, 10.451154], [3.076037, 6.510889, 9.929613], [1.845874, 1.173963, 9.355454], [3.07739, 3.223722, 8.688209], [1.845874, 5.27224, 8.188817], [3.143503, -0.120597, 7.683799], [1.845874, 1.762875, 6.726474], [3.08096, 4.197841, 6.392473], [1.845874, 6.232757, 5.92186], [3.130736, 2.575297, 4.73727], [5.535275, 4.937502, 14.384339], [6.762189, 1.304473, 15.423015], [5.535275, 3.284267, 15.934423], [6.764597, 5.420307, 16.405481], [5.535275, 7.41848, 17.050445], [6.762746, 2.091909, 17.67647], [5.535275, 4.181181, 18.17731], [6.765132, 6.213844, 18.773249], [3.077213, 0.860366, 0.309853], [4.310273, 2.955685, 0.863473], [3.074846, 5.000453, 1.447811], [4.301195, 7.022698, 2.078904], [3.078542, 1.718902, 2.54917], [4.33028, 3.823368, 3.146287], [3.068348, 5.778982, 3.862559], [4.295899, 0.52372, 4.370625], [4.304309, 6.924988, 13.929072], [5.535275, 1.639452, 13.380833], [4.306756, 3.643979, 12.774938], [5.535275, 5.712466, 12.160383], [4.303569, 0.390763, 11.635279], [5.535275, 2.420156, 11.036349], [4.315801, 4.456112, 10.467047], [5.535275, 6.535578, 9.889531], [4.302228, 1.203929, 9.30216], [5.535275, 3.204873, 8.692326], [4.327984, 5.246961, 8.189727], [5.535275, -0.016833, 7.593216], [4.343876, 1.995917, 6.868339], [5.535275, 4.152838, 6.404504], [4.319089, 6.185503, 5.917118], [5.535275, 2.530713, 4.809093], [0.614139, 4.929431, 14.389124], [1.845874, 1.309842, 15.422819], [0.614004, 3.280246, 15.939888], [1.845874, 5.417254, 16.404707], [0.616109, 7.417784, 17.040676], [1.845874, 2.091524, 17.67439], [0.614143, 4.176787, 18.182525], [1.845874, 6.206159, 18.761736], [5.535275, 0.860668, 0.327215], [6.760276, 2.955685, 0.863473], [5.535275, 5.01355, 1.436435], [6.769354, 7.022698, 2.078904], [5.535275, 1.717911, 2.584376], [6.74027, 3.823368, 3.146287], [5.535275, 5.800801, 3.85362], [6.77465, 0.52372, 4.370625], [6.766241, 6.924988, 13.929072], [0.614049, 1.642499, 13.387207], [6.763794, 3.643979, 12.774938], [0.617706, 5.699215, 12.169792], [6.76698, 0.390763, 11.635279], [0.615274, 2.423462, 11.040102], [6.754748, 4.456112, 10.467047], [0.615712, 6.510889, 9.929613], [6.768321, 1.203929, 9.30216], [0.614358, 3.223722, 8.688209], [6.742566, 5.246961, 8.189727], [0.548246, -0.120597, 7.683799], [6.726673, 1.995917, 6.868339], [0.610788, 4.197841, 6.392473], [6.75146, 6.185503, 5.917118], [0.561013, 2.575297, 4.73727]]}}, {"cell": "Σ9(221) tilt boundary with one Zr", "site": "in place of one Ni, 0.3 Å from site 4, with like sites only 2.46 Å apart, 11 neighbours at 2.47–2.81 Å and the next at 3.09", "energy_from_the_grain_eV": -0.56, "dft_version": "0.2.0", "k_mesh": [5, 5, 2], "energy_eV": -559489.2170058547, "stress_GPa": [[-0.9072, -0.0, -0.0], [-0.0, -2.677, 0.1146], [-0.0, 0.1146, -1.4615]], "total_site_moment_bohr_magnetons": 72.88, "start_made_by": "relaxation in the learned potential PET-OMat", "start_angstrom": {"symbols": ["Ni", "Ni", "Ni", "Ni", "Ni", "Ni", "Ni", "Ni", "Ni", "Ni", "Ni", "Ni", "Ni", "Ni", "Ni", "Ni", "Ni", "Ni", "Ni", "Ni", "Ni", "Ni", "Ni", "Ni", "Ni", "Ni", "Ni", "Ni", "Ni", "Ni", "Ni", "Ni", "Ni", "Ni", "Ni", "Ni", "Ni", "Ni", "Ni", "Ni", "Ni", "Ni", "Ni", "Ni", "Ni", "Ni", "Ni", "Ni", "Ni", "Ni", "Ni", "Ni", "Ni", "Ni", "Ni", "Ni", "Ni", "Ni", "Ni", "Zr", "Ni", "Ni", "Ni", "Ni", "Ni", "Ni", "Ni", "Ni", "Ni", "Ni", "Ni", "Ni", "Ni", "Ni", "Ni", "Ni", "Ni", "Ni", "Ni", "Ni", "Ni", "Ni", "Ni", "Ni", "Ni", "Ni", "Ni", "Ni", "Ni", "Ni", "Ni", "Ni", "Ni", "Ni", "Ni", "Ni"], "cell": [[7.378801, 0.0, 0.0], [0.0, 7.378801, 0.0], [0.0, 0.0, 19.057389]], "positions": [[3.076128, 4.967773, 14.386943], [4.306297, 1.300641, 15.431807], [3.075875, 3.282742, 15.92886], [4.305609, 5.400811, 16.42718], [3.076043, 7.405193, 17.055445], [4.306212, 2.087315, 17.682279], [3.076345, 4.152988, 18.20272], [4.305941, 6.191637, 18.786821], [0.61469, 0.856185, 0.320134], [1.845874, 2.920067, 0.895403], [0.615341, 4.958681, 1.462474], [1.845874, 7.024942, 2.033243], [0.61182, 1.68476, 2.615354], [1.845874, 3.740902, 3.219666], [0.639762, 5.787225, 3.738372], [1.845874, 0.479994, 4.380513], [1.845874, 6.954744, 13.908232], [3.075717, 1.674666, 13.387449], [1.845874, 3.686144, 12.773203], [3.078598, 5.750277, 12.14743], [1.845874, 0.425638, 11.613959], [3.066764, 2.46455, 11.046494], [1.845874, 4.515207, 10.457623], [3.085057, 6.577567, 9.860908], [1.845874, 1.209247, 9.270208], [3.050921, 3.253299, 8.742746], [1.845874, 5.345356, 8.181411], [3.047877, -0.017217, 7.490428], [1.845874, 1.99178, 6.906341], [3.016856, 4.103498, 6.473269], [1.845874, 6.063776, 5.839614], [3.077319, 2.470923, 4.863033], [5.535275, 4.965379, 14.388884], [6.764253, 1.300641, 15.431807], [5.535275, 3.283789, 15.932113], [6.764941, 5.400811, 16.42718], [5.535275, 7.406515, 17.058834], [6.764338, 2.087315, 17.682279], [5.535275, 4.154392, 18.205151], [6.764609, 6.191637, 18.786821], [3.077059, 0.856185, 0.320134], [4.307997, 2.921257, 0.904569], [3.076408, 4.958681, 1.462474], [4.305981, 7.016382, 2.048137], [3.079929, 1.68476, 2.615354], [4.309154, 3.74846, 3.238686], [3.051987, 5.787225, 3.738372], [4.296723, 0.447378, 4.411709], [4.305609, 6.955974, 13.912725], [5.535275, 1.674976, 13.385875], [4.306497, 3.681472, 12.768048], [5.535275, 5.74245, 12.158435], [4.30727, 0.426683, 11.616198], [5.535275, 2.456168, 11.032206], [4.30583, 4.502023, 10.449443], [5.535275, 6.5683, 9.862512], [4.292223, 1.225656, 9.291915], [5.535275, 3.250022, 8.730837], [4.287208, 5.304477, 8.167237], [5.535275, 0.053035, 7.216566], [4.24219, 2.140953, 6.959977], [5.535275, 4.108842, 6.473122], [4.242273, 5.900555, 5.755151], [5.535275, 2.436001, 4.898633], [0.615621, 4.967773, 14.386943], [1.845874, 1.298173, 15.429852], [0.615874, 3.282742, 15.92886], [1.845874, 5.399762, 16.425128], [0.615705, 7.405193, 17.055445], [1.845874, 2.086159, 17.677653], [0.615404, 4.152988, 18.20272], [1.845874, 6.190159, 18.783479], [5.535275, 0.856451, 0.329483], [6.762553, 2.921257, 0.904569], [5.535275, 4.960547, 1.46806], [6.764568, 7.016382, 2.048137], [5.535275, 1.680028, 2.636495], [6.761396, 3.74846, 3.238686], [5.535275, 5.785026, 3.757149], [6.773827, 0.447378, 4.411709], [6.764941, 6.955974, 13.912725], [0.616032, 1.674666, 13.387449], [6.764052, 3.681472, 12.768048], [0.61315, 5.750277, 12.14743], [6.76328, 0.426683, 11.616198], [0.624984, 2.46455, 11.046494], [6.76472, 4.502023, 10.449443], [0.606692, 6.577567, 9.860908], [6.778326, 1.225656, 9.291915], [0.640827, 3.253299, 8.742746], [6.783341, 5.304477, 8.167237], [0.643872, -0.017217, 7.490428], [6.82836, 2.140953, 6.959977], [0.674893, 4.103498, 6.473269], [6.828276, 5.900555, 5.755151], [0.614429, 2.470923, 4.863033]]}, "relaxed_by_dft_angstrom": {"symbols": ["Ni", "Ni", "Ni", "Ni", "Ni", "Ni", "Ni", "Ni", "Ni", "Ni", "Ni", "Ni", "Ni", "Ni", "Ni", "Ni", "Ni", "Ni", "Ni", "Ni", "Ni", "Ni", "Ni", "Ni", "Ni", "Ni", "Ni", "Ni", "Ni", "Ni", "Ni", "Ni", "Ni", "Ni", "Ni", "Ni", "Ni", "Ni", "Ni", "Ni", "Ni", "Ni", "Ni", "Ni", "Ni", "Ni", "Ni", "Ni", "Ni", "Ni", "Ni", "Ni", "Ni", "Ni", "Ni", "Ni", "Ni", "Ni", "Ni", "Zr", "Ni", "Ni", "Ni", "Ni", "Ni", "Ni", "Ni", "Ni", "Ni", "Ni", "Ni", "Ni", "Ni", "Ni", "Ni", "Ni", "Ni", "Ni", "Ni", "Ni", "Ni", "Ni", "Ni", "Ni", "Ni", "Ni", "Ni", "Ni", "Ni", "Ni", "Ni", "Ni", "Ni", "Ni", "Ni", "Ni"], "cell": [[7.378801, 0.0, 0.0], [0.0, 7.378801, 0.0], [0.0, 0.0, 19.057389]], "positions": [[3.076382, 4.969959, 14.389162], [4.307298, 1.296148, 15.432298], [3.075783, 3.279437, 15.923516], [4.305654, 5.399406, 16.428884], [3.076646, 7.404041, 17.058709], [4.305878, 2.088071, 17.681086], [3.075807, 4.152762, 18.201253], [4.306541, 6.187198, 18.788881], [0.614303, 0.854824, 0.319381], [1.845874, 2.922572, 0.89512], [0.614896, 4.956292, 1.468711], [1.845874, 7.018698, 2.032585], [0.612414, 1.682888, 2.60859], [1.845874, 3.732615, 3.226519], [0.639265, 5.777361, 3.745302], [1.845874, 0.471512, 4.358629], [1.845874, 6.953435, 13.907723], [3.075563, 1.67444, 13.390504], [1.845874, 3.686558, 12.776365], [3.080056, 5.748831, 12.149142], [1.845874, 0.425172, 11.617281], [3.063829, 2.466853, 11.051821], [1.845874, 4.513737, 10.458208], [3.085618, 6.575062, 9.865851], [1.845874, 1.211728, 9.275519], [3.049684, 3.257285, 8.742515], [1.845874, 5.347729, 8.180599], [3.04432, -0.007862, 7.508644], [1.845874, 2.003027, 6.917414], [3.015056, 4.11375, 6.454383], [1.845874, 6.077579, 5.850401], [3.076076, 2.453922, 4.867395], [5.535275, 4.967671, 14.391711], [6.763251, 1.296148, 15.432298], [5.535275, 3.281157, 15.927945], [6.764895, 5.399406, 16.428884], [5.535275, 7.404973, 17.061957], [6.764672, 2.088071, 17.681086], [5.535275, 4.153727, 18.204346], [6.764009, 6.187198, 18.788881], [3.077446, 0.854824, 0.319381], [4.307504, 2.922982, 0.90231], [3.076853, 4.956292, 1.468711], [4.306373, 7.008322, 2.047014], [3.079335, 1.682888, 2.60859], [4.308456, 3.737237, 3.242272], [3.052484, 5.777361, 3.745302], [4.298682, 0.443806, 4.38657], [4.306425, 6.955421, 13.908056], [5.535275, 1.675067, 13.385193], [4.307388, 3.682791, 12.77064], [5.535275, 5.740254, 12.157597], [4.307459, 0.429495, 11.6156], [5.535275, 2.458696, 11.032332], [4.305606, 4.500909, 10.446214], [5.535275, 6.570038, 9.861911], [4.290375, 1.23378, 9.29908], [5.535275, 3.261061, 8.72709], [4.286719, 5.303145, 8.1647], [5.535275, 0.07643, 7.194517], [4.232025, 2.156508, 6.964282], [5.535275, 4.11757, 6.444385], [4.232318, 5.918224, 5.761248], [5.535275, 2.419228, 4.9024], [0.615367, 4.969959, 14.389162], [1.845874, 1.293629, 15.432026], [0.615965, 3.279437, 15.923516], [1.845874, 5.3989, 16.424713], [0.615103, 7.404041, 17.058709], [1.845874, 2.087214, 17.67797], [0.615941, 4.152762, 18.201253], [1.845874, 6.186553, 18.783971], [5.535275, 0.855229, 0.327617], [6.763045, 2.922982, 0.90231], [5.535275, 4.955381, 1.475854], [6.764177, 7.008322, 2.047014], [5.535275, 1.679112, 2.628485], [6.762094, 3.737237, 3.242272], [5.535275, 5.770713, 3.77136], [6.771868, 0.443806, 4.38657], [6.764124, 6.955421, 13.908056], [0.616186, 1.67444, 13.390504], [6.763162, 3.682791, 12.77064], [0.611693, 5.748831, 12.149142], [6.763091, 0.429495, 11.6156], [0.62792, 2.466853, 11.051821], [6.764944, 4.500909, 10.446214], [0.60613, 6.575062, 9.865851], [6.780174, 1.23378, 9.29908], [0.642064, 3.257285, 8.742515], [6.783831, 5.303145, 8.1647], [0.647429, -0.007862, 7.508644], [6.838524, 2.156508, 6.964282], [0.676692, 4.11375, 6.454383], [6.838232, 5.918224, 5.761248], [0.615672, 2.453922, 4.867395]]}}, {"cell": "clean Σ5(100) twist boundary", "dft_version": "0.2.0", "k_mesh": [4, 4, 2], "energy_eV": -584519.1276178955, "stress_GPa": [[1.8382, 0.0, -0.0], [0.0, 1.8382, -0.0], [-0.0, -0.0, 0.2944]], "total_site_moment_bohr_magnetons": 81.76, "start_made_by": "relaxation in the learned potential PET-OMat", "start_angstrom": {"symbols": ["Ni", "Ni", "Ni", "Ni", "Ni", "Ni", "Ni", "Ni", "Ni", "Ni", "Ni", "Ni", "Ni", "Ni", "Ni", "Ni", "Ni", "Ni", "Ni", "Ni", "Ni", "Ni", "Ni", "Ni", "Ni", "Ni", "Ni", "Ni", "Ni", "Ni", "Ni", "Ni", "Ni", "Ni", "Ni", "Ni", "Ni", "Ni", "Ni", "Ni", "Ni", "Ni", "Ni", "Ni", "Ni", "Ni", "Ni", "Ni", "Ni", "Ni", "Ni", "Ni", "Ni", "Ni", "Ni", "Ni", "Ni", "Ni", "Ni", "Ni", "Ni", "Ni", "Ni", "Ni", "Ni", "Ni", "Ni", "Ni", "Ni", "Ni", "Ni", "Ni", "Ni", "Ni", "Ni", "Ni", "Ni", "Ni", "Ni", "Ni", "Ni", "Ni", "Ni", "Ni", "Ni", "Ni", "Ni", "Ni", "Ni", "Ni", "Ni", "Ni", "Ni", "Ni", "Ni", "Ni", "Ni", "Ni", "Ni", "Ni"], "cell": [[7.378801, -2.4596, 0.0], [2.4596, 7.378801, 0.0], [0.0, 0.0, 17.910358]], "positions": [[7.440753, 2.481685, 14.490384], [2.401467, 2.464454, 14.490384], [2.470125, 4.872627, 14.490384], [4.92111, 2.47307, 14.270208], [7.372094, 0.073512, 14.490384], [8.627154, 3.716359, 16.165516], [3.704799, 3.686226, 16.165516], [6.13742, 1.259913, 16.165516], [1.215066, 1.22978, 16.165516], [8.61051, 1.243269, 16.227133], [7.38071, -2.446131, 0.010575], [7.368825, 0.003515, 0.010575], [7.370756, 2.484954, 0.010575], [2.471463, 2.461185, 0.010575], [2.473394, 4.942624, 0.010575], [1.215066, 1.22978, 1.765991], [8.61051, 1.243269, 1.704374], [8.627154, 3.716359, 1.765991], [3.704799, 3.686226, 1.765991], [6.13742, 1.259913, 1.765991], [2.401467, 2.464454, 3.441123], [2.470125, 4.872627, 3.441123], [7.38071, -2.446131, 3.661299], [7.372094, 0.073512, 3.441123], [7.440753, 2.481685, 3.441123], [2.750388, 5.713415, 12.396301], [7.091832, -0.767276, 12.396301], [6.599965, 2.761948, 12.396301], [8.61051, 1.243269, 12.616478], [3.242254, 2.184191, 12.396301], [6.909568, 1.00253, 10.72117], [1.472448, 2.001927, 10.72117], [8.369771, 2.944212, 10.72117], [2.932652, 3.943609, 10.72117], [7.38071, -2.446131, 10.659552], [8.61051, 1.243269, 8.965753], [3.184296, 2.223574, 8.965753], [2.711005, 5.655456, 8.965753], [7.131214, -0.709317, 8.965753], [6.657924, 2.722565, 8.965753], [2.932652, 3.943609, 7.210337], [4.92111, 2.47307, 7.271954], [6.909568, 1.00253, 7.210337], [1.472448, 2.001927, 7.210337], [8.369771, 2.944212, 7.210337], [7.091832, -0.767276, 5.535205], [6.599965, 2.761948, 5.535205], [8.61051, 1.243269, 5.315029], [3.242254, 2.184191, 5.535205], [2.750388, 5.713415, 5.535205], [2.521552, 0.022085, 14.490384], [7.320667, 4.924054, 14.490384], [4.929725, -0.046574, 14.490384], [7.38071, -2.446131, 14.270208], [4.912494, 4.992713, 14.490384], [3.707953, 1.256759, 16.165516], [6.164399, -1.232974, 16.165516], [3.67782, 6.179113, 16.165516], [6.134266, 3.68938, 16.165516], [3.69131, -1.216331, 16.227133], [4.92111, 2.47307, 0.010575], [4.909225, 4.922716, 0.010575], [2.451556, 0.025354, 0.010575], [7.390664, 4.920785, 0.010575], [4.932995, 0.023423, 0.010575], [6.134266, 3.68938, 1.765991], [3.69131, -1.216331, 1.704374], [3.707953, 1.256759, 1.765991], [6.164399, -1.232974, 1.765991], [3.67782, 6.179113, 1.765991], [7.320667, 4.924054, 3.441123], [4.929725, -0.046574, 3.441123], [4.92111, 2.47307, 3.661299], [4.912494, 4.992713, 3.441123], [2.521552, 0.022085, 3.441123], [5.209988, 0.794214, 12.396301], [4.632232, 4.151925, 12.396301], [1.680764, 0.302347, 12.396301], [3.69131, -1.216331, 12.616478], [8.161455, 4.643792, 12.396301], [4.449968, 5.921731, 10.72117], [6.391649, 4.461528, 10.72117], [3.450571, 0.484611, 10.72117], [5.392252, -0.975592, 10.72117], [4.92111, 2.47307, 10.659552], [3.69131, -1.216331, 8.965753], [8.103496, 4.683174, 8.965753], [5.170605, 0.736255, 8.965753], [4.671614, 4.209884, 8.965753], [1.738723, 0.262965, 8.965753], [5.392252, -0.975592, 7.210337], [7.38071, -2.446131, 7.271954], [4.449968, 5.921731, 7.210337], [6.391649, 4.461528, 7.210337], [3.450571, 0.484611, 7.210337], [4.632232, 4.151925, 5.535205], [1.680764, 0.302347, 5.535205], [3.69131, -1.216331, 5.315029], [8.161455, 4.643792, 5.535205], [5.209988, 0.794214, 5.535205]]}, "relaxed_by_dft_angstrom": {"symbols": ["Ni", "Ni", "Ni", "Ni", "Ni", "Ni", "Ni", "Ni", "Ni", "Ni", "Ni", "Ni", "Ni", "Ni", "Ni", "Ni", "Ni", "Ni", "Ni", "Ni", "Ni", "Ni", "Ni", "Ni", "Ni", "Ni", "Ni", "Ni", "Ni", "Ni", "Ni", "Ni", "Ni", "Ni", "Ni", "Ni", "Ni", "Ni", "Ni", "Ni", "Ni", "Ni", "Ni", "Ni", "Ni", "Ni", "Ni", "Ni", "Ni", "Ni", "Ni", "Ni", "Ni", "Ni", "Ni", "Ni", "Ni", "Ni", "Ni", "Ni", "Ni", "Ni", "Ni", "Ni", "Ni", "Ni", "Ni", "Ni", "Ni", "Ni", "Ni", "Ni", "Ni", "Ni", "Ni", "Ni", "Ni", "Ni", "Ni", "Ni", "Ni", "Ni", "Ni", "Ni", "Ni", "Ni", "Ni", "Ni", "Ni", "Ni", "Ni", "Ni", "Ni", "Ni", "Ni", "Ni", "Ni", "Ni", "Ni", "Ni"], "cell": [[7.378801, -2.4596, 0.0], [2.4596, 7.378801, 0.0], [0.0, 0.0, 17.910358]], "positions": [[7.438631, 2.476388, 14.48722], [2.403589, 2.469751, 14.48722], [2.464828, 4.874749, 14.48722], [4.92111, 2.47307, 14.270593], [7.377391, 0.07139, 14.48722], [8.626785, 3.713868, 16.164908], [3.702307, 3.686595, 16.164908], [6.139912, 1.259544, 16.164908], [1.215434, 1.232271, 16.164908], [8.61051, 1.24327, 16.226609], [7.38071, -2.446131, 0.010574], [7.368129, 0.004478, 0.010574], [7.371718, 2.485651, 0.010574], [2.470501, 2.460488, 0.010574], [2.474091, 4.941661, 0.010574], [1.215434, 1.232271, 1.766598], [8.61051, 1.24327, 1.704898], [8.626785, 3.713868, 1.766598], [3.702307, 3.686595, 1.766598], [6.139912, 1.259544, 1.766598], [2.403589, 2.469751, 3.444287], [2.464828, 4.874749, 3.444287], [7.38071, -2.446131, 3.660914], [7.377391, 0.07139, 3.444287], [7.438631, 2.476388, 3.444287], [2.744877, 5.714895, 12.399466], [7.097343, -0.768756, 12.399466], [6.598485, 2.756437, 12.399466], [8.61051, 1.24327, 12.616093], [3.243735, 2.189702, 12.399466], [6.907353, 1.003731, 10.721777], [1.471248, 1.999712, 10.721777], [8.370971, 2.946427, 10.721777], [2.934866, 3.942408, 10.721777], [7.38071, -2.446131, 10.660077], [8.61051, 1.24327, 8.965753], [3.184647, 2.222439, 8.965753], [2.71214, 5.655807, 8.965753], [7.13008, -0.709668, 8.965753], [6.657572, 2.7237, 8.965753], [2.934866, 3.942408, 7.209729], [4.92111, 2.47307, 7.27143], [6.907353, 1.003731, 7.209729], [1.471248, 1.999712, 7.209729], [8.370971, 2.946427, 7.209729], [7.097343, -0.768756, 5.532041], [6.598485, 2.756437, 5.532041], [8.61051, 1.24327, 5.315414], [3.243735, 2.189702, 5.532041], [2.744877, 5.714895, 5.532041], [2.51943, 0.016788, 14.48722], [7.322789, 4.929351, 14.48722], [4.924429, -0.044452, 14.48722], [7.38071, -2.446131, 14.270593], [4.917791, 4.990591, 14.48722], [3.707585, 1.254267, 16.164908], [6.161908, -1.232606, 16.164908], [3.680312, 6.178745, 16.164908], [6.134635, 3.691872, 16.164908], [3.69131, -1.216331, 16.226609], [4.92111, 2.47307, 0.010574], [4.908528, 4.923678, 0.010574], [2.452518, 0.026051, 0.010574], [7.389702, 4.920088, 0.010574], [4.933691, 0.022461, 0.010574], [6.134635, 3.691872, 1.766598], [3.69131, -1.216331, 1.704898], [3.707585, 1.254267, 1.766598], [6.161908, -1.232606, 1.766598], [3.680312, 6.178745, 1.766598], [7.322789, 4.929351, 3.444287], [4.924429, -0.044452, 3.444287], [4.92111, 2.47307, 3.660914], [4.917791, 4.990591, 3.444287], [2.51943, 0.016788, 3.444287], [5.204477, 0.795695, 12.399466], [4.637742, 4.150444, 12.399466], [1.679284, 0.296837, 12.399466], [3.69131, -1.216331, 12.616093], [8.162935, 4.649302, 12.399466], [4.447753, 5.922931, 10.721777], [6.390448, 4.459313, 10.721777], [3.451771, 0.486826, 10.721777], [5.394467, -0.976792, 10.721777], [4.92111, 2.47307, 10.660077], [3.69131, -1.216331, 8.965753], [8.103848, 4.68204, 8.965753], [5.17174, 0.736607, 8.965753], [4.670479, 4.209532, 8.965753], [1.738372, 0.264099, 8.965753], [5.394467, -0.976792, 7.209729], [7.38071, -2.446131, 7.27143], [4.447753, 5.922931, 7.209729], [6.390448, 4.459313, 7.209729], [3.451771, 0.486826, 7.209729], [4.637742, 4.150444, 5.532041], [1.679284, 0.296837, 5.532041], [3.69131, -1.216331, 5.315414], [8.162935, 4.649302, 5.532041], [5.204477, 0.795695, 5.532041]]}}, {"cell": "Σ5(100) twist boundary with one Zr", "site": "in place of one Ni, 0.0 Å from site 2, 12 neighbours at 2.60–2.65 Å and the next at 3.36, -0.2 µB", "energy_from_the_grain_eV": -1.07, "dft_version": "0.2.0", "k_mesh": [4, 4, 2], "energy_eV": -582870.3182959358, "stress_GPa": [[0.3091, -0.0, -0.0], [-0.0, 0.3091, 0.0], [-0.0, 0.0, -1.516]], "total_site_moment_bohr_magnetons": 77.99, "start_made_by": "relaxation in the learned potential PET-OMat", "start_angstrom": {"symbols": ["Ni", "Ni", "Ni", "Zr", "Ni", "Ni", "Ni", "Ni", "Ni", "Ni", "Ni", "Ni", "Ni", "Ni", "Ni", "Ni", "Ni", "Ni", "Ni", "Ni", "Ni", "Ni", "Ni", "Ni", "Ni", "Ni", "Ni", "Ni", "Ni", "Ni", "Ni", "Ni", "Ni", "Ni", "Ni", "Ni", "Ni", "Ni", "Ni", "Ni", "Ni", "Ni", "Ni", "Ni", "Ni", "Ni", "Ni", "Ni", "Ni", "Ni", "Ni", "Ni", "Ni", "Ni", "Ni", "Ni", "Ni", "Ni", "Ni", "Ni", "Ni", "Ni", "Ni", "Ni", "Ni", "Ni", "Ni", "Ni", "Ni", "Ni", "Ni", "Ni", "Ni", "Ni", "Ni", "Ni", "Ni", "Ni", "Ni", "Ni", "Ni", "Ni", "Ni", "Ni", "Ni", "Ni", "Ni", "Ni", "Ni", "Ni", "Ni", "Ni", "Ni", "Ni", "Ni", "Ni", "Ni", "Ni", "Ni", "Ni"], "cell": [[7.378801, -2.4596, 0.0], [2.4596, 7.378801, 0.0], [0.0, 0.0, 17.910358]], "positions": [[7.539794, 2.467729, 14.493082], [2.30386, 2.485348, 14.493082], [2.544059, 4.857143, 14.479095], [4.921827, 2.476538, 14.260573], [7.299594, 0.095934, 14.479095], [8.649258, 3.710242, 16.188282], [3.687543, 3.71826, 16.233624], [6.156111, 1.234817, 16.233624], [1.194394, 1.242835, 16.188282], [8.611227, 1.246738, 16.260283], [7.381427, -2.442662, 0.040926], [7.379255, -0.00943, 0.053366], [7.379726, 2.488578, 0.043933], [2.463928, 2.464498, 0.043933], [2.4644, 4.962507, 0.053366], [1.217683, 1.232119, 1.797311], [8.611227, 1.246738, 1.729212], [8.62597, 3.720958, 1.797311], [3.703133, 3.688724, 1.784811], [6.140521, 1.264353, 1.784811], [2.405441, 2.472691, 3.458445], [2.466471, 4.874812, 3.458797], [7.381427, -2.442662, 3.681546], [7.377182, 0.078265, 3.458797], [7.438212, 2.480386, 3.458445], [2.734172, 5.722454, 12.385405], [7.109482, -0.769377, 12.385405], [6.655193, 2.753049, 12.348886], [8.611227, 1.246738, 12.595029], [3.188462, 2.200028, 12.348886], [6.914455, 1.002424, 10.698518], [1.446963, 1.993559, 10.681962], [8.39669, 2.959518, 10.681962], [2.929197, 3.950653, 10.698518], [7.381427, -2.442662, 10.638864], [8.611227, 1.246738, 8.949986], [3.189339, 2.226684, 8.962598], [2.717572, 5.660009, 8.941838], [7.126082, -0.706932, 8.941838], [6.654314, 2.726393, 8.962598], [2.937283, 3.943375, 7.206155], [4.921827, 2.476538, 7.270626], [6.90637, 1.009701, 7.206155], [1.474054, 2.005294, 7.205619], [8.3696, 2.947783, 7.205619], [7.097544, -0.763939, 5.537165], [6.597037, 2.760445, 5.536324], [8.611227, 1.246738, 5.321788], [3.246618, 2.192631, 5.536324], [2.74611, 5.717016, 5.537165], [2.541222, 0.09877, 14.479095], [7.302432, 4.854306, 14.479095], [4.913018, -0.141429, 14.493082], [7.381427, -2.442662, 14.276359], [4.930637, 5.094505, 14.493082], [3.680106, 1.242254, 16.233624], [6.15553, -1.250894, 16.188282], [3.688124, 6.203971, 16.188282], [6.163548, 3.710822, 16.233624], [3.692027, -1.212862, 16.260283], [4.921827, 2.476538, 0.031282], [4.909787, 4.934437, 0.043933], [2.435857, 0.019111, 0.053366], [7.407797, 4.933966, 0.053366], [4.933866, 0.018639, 0.043933], [6.134013, 3.695232, 1.784811], [3.692027, -1.212862, 1.729212], [3.709642, 1.257845, 1.784811], [6.166245, -1.227606, 1.797311], [3.677409, 6.180682, 1.797311], [7.3201, 4.931895, 3.458797], [4.925676, -0.039847, 3.458445], [4.921827, 2.476538, 3.67161], [4.917979, 4.992924, 3.458445], [2.523553, 0.021182, 3.458797], [5.198337, 0.743173, 12.348886], [4.645317, 4.209903, 12.348886], [1.675911, 0.288884, 12.385405], [3.692027, -1.212862, 12.595029], [8.167742, 4.664193, 12.385405], [4.438849, 5.951402, 10.681962], [6.395941, 4.469167, 10.698518], [3.447711, 0.48391, 10.698518], [5.404806, -0.998325, 10.681962], [4.921827, 2.476538, 10.673029], [3.692027, -1.212862, 8.949986], [8.105298, 4.680795, 8.941838], [5.171681, 0.744051, 8.962598], [4.671973, 4.209025, 8.962598], [1.738356, 0.272282, 8.941838], [5.393072, -0.971235, 7.205619], [7.381427, -2.442662, 7.259476], [4.450583, 5.924312, 7.205619], [6.388664, 4.461081, 7.206155], [3.454989, 0.491995, 7.206155], [4.63792, 4.151747, 5.536324], [1.681348, 0.300822, 5.537165], [3.692027, -1.212862, 5.321788], [8.162304, 4.652255, 5.537165], [5.205734, 0.801329, 5.536324]]}, "relaxed_by_dft_angstrom": {"symbols": ["Ni", "Ni", "Ni", "Zr", "Ni", "Ni", "Ni", "Ni", "Ni", "Ni", "Ni", "Ni", "Ni", "Ni", "Ni", "Ni", "Ni", "Ni", "Ni", "Ni", "Ni", "Ni", "Ni", "Ni", "Ni", "Ni", "Ni", "Ni", "Ni", "Ni", "Ni", "Ni", "Ni", "Ni", "Ni", "Ni", "Ni", "Ni", "Ni", "Ni", "Ni", "Ni", "Ni", "Ni", "Ni", "Ni", "Ni", "Ni", "Ni", "Ni", "Ni", "Ni", "Ni", "Ni", "Ni", "Ni", "Ni", "Ni", "Ni", "Ni", "Ni", "Ni", "Ni", "Ni", "Ni", "Ni", "Ni", "Ni", "Ni", "Ni", "Ni", "Ni", "Ni", "Ni", "Ni", "Ni", "Ni", "Ni", "Ni", "Ni", "Ni", "Ni", "Ni", "Ni", "Ni", "Ni", "Ni", "Ni", "Ni", "Ni", "Ni", "Ni", "Ni", "Ni", "Ni", "Ni", "Ni", "Ni", "Ni", "Ni"], "cell": [[7.378801, -2.4596, 0.0], [2.4596, 7.378801, 0.0], [0.0, 0.0, 17.910358]], "positions": [[7.546513, 2.464477, 14.488887], [2.29714, 2.4886, 14.488887], [2.555414, 4.855562, 14.483589], [4.921827, 2.476538, 14.261404], [7.288239, 0.097514, 14.483589], [8.649684, 3.710019, 16.186641], [3.683903, 3.72192, 16.241982], [6.15975, 1.231157, 16.241982], [1.19397, 1.243057, 16.186641], [8.611227, 1.246738, 16.255524], [7.381427, -2.442662, 0.041478], [7.381738, -0.010938, 0.055076], [7.3791, 2.488513, 0.044889], [2.464553, 2.464563, 0.044889], [2.461915, 4.964015, 0.055076], [1.218304, 1.231262, 1.797269], [8.611227, 1.246738, 1.727977], [8.625349, 3.721815, 1.797269], [3.702075, 3.687772, 1.786926], [6.141578, 1.265305, 1.786926], [2.404923, 2.471438, 3.459234], [2.465465, 4.873816, 3.459401], [7.381427, -2.442662, 3.681854], [7.378188, 0.079261, 3.459401], [7.438731, 2.481638, 3.459234], [2.735901, 5.720294, 12.388427], [7.107753, -0.767217, 12.388427], [6.653411, 2.751925, 12.337474], [8.611227, 1.246738, 12.596026], [3.190242, 2.201152, 12.337474], [6.915387, 0.999559, 10.697458], [1.445533, 1.993381, 10.682421], [8.398121, 2.959695, 10.682421], [2.928267, 3.953518, 10.697458], [7.381427, -2.442662, 10.642231], [8.611227, 1.246738, 8.950837], [3.18772, 2.226833, 8.96081], [2.717211, 5.660015, 8.942814], [7.126442, -0.706938, 8.942814], [6.655933, 2.726244, 8.96081], [2.936296, 3.944838, 7.205468], [4.921827, 2.476538, 7.270584], [6.907357, 1.008239, 7.205468], [1.473655, 2.005398, 7.205533], [8.369999, 2.947679, 7.205533], [7.096564, -0.763946, 5.536735], [6.596856, 2.76094, 5.53684], [8.611227, 1.246738, 5.322497], [3.246798, 2.192137, 5.53684], [2.747089, 5.717023, 5.536735], [2.542803, 0.110126, 14.483589], [7.300851, 4.842951, 14.483589], [4.909765, -0.148148, 14.488887], [7.381427, -2.442662, 14.273787], [4.933888, 5.101225, 14.488887], [3.676445, 1.238615, 16.241982], [6.155308, -1.251319, 16.186641], [3.688346, 6.204396, 16.186641], [6.167208, 3.714462, 16.241982], [3.692027, -1.212862, 16.255524], [4.921827, 2.476538, 0.033108], [4.909852, 4.933812, 0.044889], [2.43435, 0.016627, 0.055076], [7.409303, 4.93645, 0.055076], [4.933802, 0.019265, 0.044889], [6.13306, 3.69629, 1.786926], [3.692027, -1.212862, 1.727977], [3.710593, 1.256787, 1.786926], [6.167103, -1.226984, 1.797269], [3.67655, 6.180061, 1.797269], [7.319104, 4.9329, 3.459401], [4.926927, -0.040365, 3.459234], [4.921827, 2.476538, 3.673815], [4.916727, 4.993442, 3.459234], [2.52455, 0.020177, 3.459401], [5.197213, 0.744954, 12.337474], [4.64644, 4.208123, 12.337474], [1.678072, 0.290612, 12.388427], [3.692027, -1.212862, 12.596026], [8.165582, 4.662465, 12.388427], [4.43867, 5.952832, 10.682421], [6.398807, 4.470098, 10.697458], [3.444847, 0.482978, 10.697458], [5.404984, -0.999756, 10.682421], [4.921827, 2.476538, 10.662545], [3.692027, -1.212862, 8.950837], [8.105303, 4.681154, 8.942814], [5.171532, 0.742432, 8.96081], [4.672122, 4.210645, 8.96081], [1.73835, 0.271923, 8.942814], [5.392967, -0.971633, 7.205533], [7.381427, -2.442662, 7.259732], [4.450686, 5.92471, 7.205533], [6.390126, 4.462069, 7.205468], [3.453527, 0.491008, 7.205468], [4.637425, 4.151568, 5.53684], [1.681342, 0.301801, 5.536735], [3.692027, -1.212862, 5.322497], [8.162312, 4.651276, 5.536735], [5.206228, 0.801509, 5.53684]]}}, {"cell": "Σ5(100) twist boundary with one Zr", "site": "in place of one Ni, 0.3 Å from site 1, with like sites only 2.27 Å apart, 11 neighbours at 2.37–2.78 Å and the next at 3.04", "energy_from_the_grain_eV": -0.948, "dft_version": "0.2.0", "k_mesh": [4, 4, 2], "energy_eV": -582870.1976348208, "stress_GPa": [[0.4514, 0.1049, -0.3999], [0.1049, 0.0927, -0.28], [-0.3999, -0.28, -1.4824]], "total_site_moment_bohr_magnetons": 78.08, "start_made_by": "relaxation in the learned potential PET-OMat", "start_angstrom": {"symbols": ["Ni", "Ni", "Ni", "Ni", "Ni", "Ni", "Ni", "Ni", "Ni", "Ni", "Ni", "Ni", "Ni", "Ni", "Ni", "Ni", "Ni", "Ni", "Ni", "Ni", "Ni", "Ni", "Ni", "Ni", "Ni", "Ni", "Zr", "Ni", "Ni", "Ni", "Ni", "Ni", "Ni", "Ni", "Ni", "Ni", "Ni", "Ni", "Ni", "Ni", "Ni", "Ni", "Ni", "Ni", "Ni", "Ni", "Ni", "Ni", "Ni", "Ni", "Ni", "Ni", "Ni", "Ni", "Ni", "Ni", "Ni", "Ni", "Ni", "Ni", "Ni", "Ni", "Ni", "Ni", "Ni", "Ni", "Ni", "Ni", "Ni", "Ni", "Ni", "Ni", "Ni", "Ni", "Ni", "Ni", "Ni", "Ni", "Ni", "Ni", "Ni", "Ni", "Ni", "Ni", "Ni", "Ni", "Ni", "Ni", "Ni", "Ni", "Ni", "Ni", "Ni", "Ni", "Ni", "Ni", "Ni", "Ni", "Ni", "Ni"], "cell": [[7.378801, -2.4596, 0.0], [2.4596, 7.378801, 0.0], [0.0, 0.0, 17.910358]], "positions": [[7.551689, 2.631754, 14.433979], [2.52619, 2.556566, 14.542971], [2.609231, 4.903782, 14.492638], [4.982002, 2.521849, 14.318948], [7.548996, 0.209967, 14.659787], [8.75712, 3.78957, 16.195756], [3.84441, 3.761766, 16.204927], [6.258021, 1.391742, 16.209253], [1.370224, 1.283312, 16.19798], [8.772296, 1.376313, 16.28601], [7.521259, -2.369864, 0.028348], [7.503155, 0.095175, 0.01798], [7.494916, 2.578771, 0.037086], [2.59275, 2.53949, 0.040556], [2.614883, 5.032839, 0.048829], [1.341615, 1.304501, 1.782566], [8.723185, 1.336358, 1.720514], [8.747787, 3.789727, 1.778956], [3.832038, 3.763931, 1.768525], [6.271507, 1.33974, 1.789272], [2.521929, 2.577523, 3.415544], [2.603183, 4.939009, 3.445514], [7.451619, -2.411076, 3.642753], [7.504814, 0.120467, 3.442367], [7.56474, 2.580975, 3.512043], [2.657135, 5.703054, 12.37258], [6.901668, -0.819079, 12.625307], [6.43328, 2.561844, 12.394034], [8.573565, 1.303349, 12.619695], [3.011332, 2.162673, 12.379701], [6.740106, 0.934513, 10.681002], [1.334563, 1.936616, 10.693805], [8.242129, 2.846109, 10.666416], [2.815462, 3.890568, 10.696683], [7.24869, -2.531124, 10.637649], [8.474935, 1.157672, 8.942304], [3.060059, 2.16288, 8.923476], [2.593289, 5.572374, 8.931157], [6.997049, -0.785479, 8.963314], [6.513012, 2.663946, 8.931772], [2.815272, 3.869223, 7.190672], [4.791914, 2.419791, 7.243674], [6.785678, 0.924465, 7.196086], [1.335828, 1.925155, 7.18266], [8.244225, 2.872295, 7.215582], [6.948885, -0.819734, 5.463426], [6.491657, 2.662389, 5.535152], [8.550417, 1.198352, 5.32969], [3.116575, 2.095353, 5.523797], [2.599871, 5.669745, 5.561454], [2.681871, 0.115861, 14.426759], [7.497871, 5.083133, 14.525387], [5.081185, 0.081077, 14.539396], [7.551666, -2.513669, 14.384865], [5.061409, 5.039044, 14.491505], [3.818788, 1.336277, 16.206854], [6.304232, -1.149272, 16.206306], [3.844056, 6.224531, 16.197485], [6.272331, 3.792824, 16.177432], [3.820525, -1.117825, 16.233625], [5.053009, 2.561445, 0.040483], [5.052285, 5.007768, 0.038167], [2.583065, 0.096911, 0.037083], [7.514655, 5.005684, 0.026657], [5.062484, 0.109663, 0.02664], [6.263526, 3.765705, 1.789794], [3.810642, -1.124033, 1.725632], [3.829106, 1.324655, 1.776445], [6.291597, -1.153982, 1.753911], [3.813614, 6.261474, 1.797822], [7.446162, 5.038138, 3.417321], [5.06904, 0.018199, 3.443035], [4.990658, 2.502391, 3.64478], [5.047076, 5.043004, 3.446651], [2.650223, 0.124584, 3.515074], [4.88548, 0.783019, 12.362121], [4.501122, 4.087225, 12.454941], [1.669655, 0.143926, 12.361812], [3.704618, -1.325139, 12.602968], [7.989986, 4.384749, 12.417939], [4.347953, 5.827669, 10.691178], [6.258082, 4.343206, 10.72169], [3.306092, 0.425011, 10.645194], [5.237829, -1.071763, 10.678746], [4.755877, 2.420591, 10.638492], [3.546907, -1.307276, 8.929439], [7.970906, 4.604333, 8.948534], [5.041044, 0.669959, 8.937649], [4.547206, 4.135746, 8.939032], [1.594987, 0.193888, 8.941705], [5.2788, -1.04834, 7.201431], [7.244314, -2.498144, 7.255195], [4.323933, 5.84788, 7.18728], [6.262236, 4.389293, 7.174434], [3.323212, 0.41301, 7.214414], [4.489608, 4.098516, 5.460217], [1.567687, 0.207746, 5.533472], [3.634121, -1.26008, 5.333369], [8.039828, 4.55575, 5.522923], [5.059955, 0.746387, 5.560326]]}, "relaxed_by_dft_angstrom": {"symbols": ["Ni", "Ni", "Ni", "Ni", "Ni", "Ni", "Ni", "Ni", "Ni", "Ni", "Ni", "Ni", "Ni", "Ni", "Ni", "Ni", "Ni", "Ni", "Ni", "Ni", "Ni", "Ni", "Ni", "Ni", "Ni", "Ni", "Zr", "Ni", "Ni", "Ni", "Ni", "Ni", "Ni", "Ni", "Ni", "Ni", "Ni", "Ni", "Ni", "Ni", "Ni", "Ni", "Ni", "Ni", "Ni", "Ni", "Ni", "Ni", "Ni", "Ni", "Ni", "Ni", "Ni", "Ni", "Ni", "Ni", "Ni", "Ni", "Ni", "Ni", "Ni", "Ni", "Ni", "Ni", "Ni", "Ni", "Ni", "Ni", "Ni", "Ni", "Ni", "Ni", "Ni", "Ni", "Ni", "Ni", "Ni", "Ni", "Ni", "Ni", "Ni", "Ni", "Ni", "Ni", "Ni", "Ni", "Ni", "Ni", "Ni", "Ni", "Ni", "Ni", "Ni", "Ni", "Ni", "Ni", "Ni", "Ni", "Ni", "Ni"], "cell": [[7.378801, -2.4596, 0.0], [2.4596, 7.378801, 0.0], [0.0, 0.0, 17.910358]], "positions": [[7.554167, 2.622203, 14.429451], [2.527177, 2.572004, 14.541892], [2.621651, 4.92333, 14.494139], [4.990674, 2.528095, 14.317742], [7.546637, 0.191631, 14.670592], [8.76211, 3.789379, 16.194761], [3.847058, 3.764616, 16.204283], [6.259297, 1.389882, 16.207203], [1.381316, 1.287351, 16.20579], [8.776125, 1.381462, 16.279782], [7.528395, -2.365739, 0.030859], [7.509773, 0.099052, 0.021108], [7.498026, 2.575139, 0.035922], [2.599157, 2.543547, 0.038753], [2.617977, 5.03775, 0.045746], [1.351326, 1.309848, 1.78082], [8.732585, 1.345539, 1.721177], [8.755046, 3.792707, 1.781834], [3.839833, 3.766632, 1.764822], [6.277819, 1.341631, 1.791006], [2.53082, 2.587715, 3.413804], [2.619753, 4.943512, 3.443446], [7.461967, -2.404738, 3.63795], [7.516318, 0.123044, 3.442611], [7.575167, 2.589648, 3.518965], [2.649885, 5.708181, 12.36939], [6.889404, -0.816391, 12.630034], [6.427354, 2.555096, 12.392353], [8.570581, 1.30064, 12.611867], [3.001028, 2.150799, 12.379035], [6.739775, 0.93686, 10.668509], [1.340693, 1.933991, 10.688906], [8.237562, 2.846268, 10.660509], [2.812582, 3.890774, 10.700487], [7.240542, -2.536623, 10.631406], [8.469012, 1.153987, 8.939756], [3.05739, 2.161583, 8.923628], [2.58842, 5.56501, 8.929529], [6.998336, -0.78668, 8.958863], [6.507106, 2.663917, 8.929395], [2.808222, 3.864443, 7.186857], [4.781439, 2.416922, 7.242808], [6.78075, 0.921816, 7.193796], [1.332844, 1.918291, 7.179871], [8.239663, 2.868592, 7.22013], [6.937348, -0.823052, 5.453391], [6.484044, 2.656435, 5.533724], [8.54191, 1.193557, 5.331607], [3.105099, 2.081847, 5.52209], [2.586095, 5.666872, 5.561736], [2.686659, 0.126745, 14.429131], [7.506224, 5.074302, 14.530922], [5.087618, 0.079815, 14.546215], [7.553194, -2.495572, 14.399623], [5.070018, 5.044678, 14.489822], [3.823279, 1.343856, 16.204665], [6.304371, -1.151466, 16.219486], [3.849762, 6.226645, 16.197757], [6.275965, 3.792166, 16.17946], [3.825138, -1.110709, 16.23381], [5.059242, 2.567083, 0.03963], [5.058259, 5.011604, 0.038551], [2.588971, 0.096333, 0.039315], [7.518463, 5.002407, 0.026266], [5.06563, 0.114621, 0.028108], [6.272165, 3.76886, 1.789843], [3.818971, -1.115795, 1.727641], [3.836649, 1.330949, 1.779257], [6.297996, -1.153901, 1.750691], [3.820343, 6.263449, 1.799159], [7.455724, 5.046031, 3.416845], [5.085762, 0.021792, 3.44205], [4.999509, 2.508773, 3.6409], [5.058838, 5.047629, 3.447942], [2.661619, 0.135829, 3.523776], [4.880155, 0.784112, 12.362912], [4.484859, 4.086178, 12.464087], [1.671443, 0.131407, 12.365939], [3.707454, -1.329237, 12.607695], [7.974894, 4.369197, 12.417524], [4.338524, 5.827185, 10.689451], [6.252985, 4.341991, 10.722912], [3.302591, 0.416996, 10.647587], [5.229317, -1.074, 10.674381], [4.748808, 2.414174, 10.640727], [3.535157, -1.309642, 8.928923], [7.965395, 4.608076, 8.947696], [5.036977, 0.664352, 8.937115], [4.54474, 4.131617, 8.93996], [1.589638, 0.19009, 8.940548], [5.271513, -1.049585, 7.197044], [7.231958, -2.500239, 7.253861], [4.313554, 5.842609, 7.186884], [6.255831, 4.385174, 7.173488], [3.31915, 0.406797, 7.218287], [4.475263, 4.094853, 5.450218], [1.558528, 0.19757, 5.532699], [3.625095, -1.263139, 5.336946], [8.02636, 4.546866, 5.5248], [5.050852, 0.743991, 5.561119]]}}], "run_times": ["r²SCAN equation of state in the DFT code (1 atoms): 30 s on 16 vCPUs (AMD EPYC).", "vibrations with the learned potential PET-OMat (108 atoms): 71 s on 16 vCPUs (AMD EPYC).", "search for sites, and vibrations, with the learned potential PET-OMat, 4 runs (88 to 108 atoms): 121 to 282 s each on 16 vCPUs (AMD EPYC).", "r²SCAN relaxation, 4 runs (100 to 108 atoms): 260 to 1,827 s each on 16 vCPUs (AMD EPYC, Intel Xeon).", "search for the boundary's structure with the learned potential PET-OMat, 3 runs (88 to 100 atoms): 43 to 80 s each on 16 vCPUs (AMD EPYC, Intel Xeon).", "r²SCAN relaxation, 9 runs (88 to 100 atoms): 182 to 1,426 s each on 60 vCPUs (AMD EPYC)."]}